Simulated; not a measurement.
{"material": "Ni in Ru at 700 K", "family": "solutes at the grain boundaries of liners, plugs and other chip metals", "design": {"metal": "Ru", "solute": "Ni", "kelvin": 700}, "subject": "A solute's segregation to high-angle grain boundaries of a metal", "method": "The DFT code: r²SCAN with PAW at 420 eV and Gaussian smearing of 0.2 eV, extrapolated to none, with spin where the host is Co, and a starting spin on solutes that may keep one. One solute lies in a crystal of 96 to 128 atoms, or at one of three high-angle boundaries in a periodic bicrystal of 80 to 112. The learned potential PET-OMat (or PET-MAD, for Ti, and for O and F in Co, Mo and W) picks up to four sites at each, and DFT relaxes them. The boundaries' widths, the harmonic vibrations and the thermal expansion come from such a potential. White and Coghlan's isotherm combines the sites. Each energy is corrected, from DFT's stress, for the strain that the cell would release if the grain could swell or the boundary widen. The boundary's stiffness is the potential's.", "check_against_measurements": {"summary": "No usable free energy of one solute was found measured in any of these metals, so the checks are on others. On fourteen pairs in Cu, Ni, Al, Pt and Nb, the change between two solutes was 0.28 eV off, against 0.46 for predicting no change, and on ten in Fe it was 0.55 against 0.35, mostly since P and S were 1.1 and 0.7 eV too strong, with nearly every large change in the right direction. The measured values were about 0.6 of ours, so the error grows with the strength. Four pairs in hcp metals were checked, which is too few for a verdict. Ca and Y in Mg (−0.37 and −0.25 eV) were near the −0.32 and −0.27 that we derived from single boundaries' profiles (Mouhib 2024, whose own value from the peak is about −0.16, and Robson 2016). Co and Cr in Zr were too strong by 1.2 and 0.5 eV, against tracer diffusion's −0.07 and 0 (Corvalán Moya 2007), and the cause is unchecked. In an as-grown Ru film, which needn't be at equilibrium, one impurity that segregates in our calculation wasn't enriched at the boundaries (Wang and co-workers). Nothing checks the deepest site or the added volume, and the clean boundaries' energies, which the reports print, failed a check against hot metals, by threefold in W and Mo.", "properties": {"free energy of segregation to the boundaries": {"bar": "unchecked", "least_change_taken_as_resolved": "0.7 eV"}}, "failed": {"a clean boundary's energy": "an error in a change of 0.60 in the logarithm, against a bar of 0.30 and 0.50 for predicting no change"}}, "limits": "Three ordered boundaries stand for a polycrystal's. The sites fill independently, so solutes neither attract nor repel one another, beyond their own images 5 to 10 Å away. Whether the solute would dissolve or precipitate isn't tested. A site is set aside if the boundary rebuilds around it and stays so without the solute. In the small cell one grain can slide about 1 Å towards a solute. Such sites are kept, and their number is rough. A solute with no preference comes out near −0.05 eV, since the sites that are counted can make several monolayers. The boundaries in Ti, hcp Co and Au include twins or other boundaries of low energy, since some that are more general rebuild in the potential. r²SCAN in the DFT code gives hcp Co a fault of −75 mJ/m², against a measured 27 (Korner 1983), and magnetises Pd, which is held nonmagnetic here. The causes are unchecked. A solute with spin starts from one state in each cell, and no lower one is sought. In test cells of non-magnetic metals, of which only Cu's had a grain boundary, other starts lowered none by more than 0.13 eV, except Co in Au (0.7 eV). At the twist boundaries of Ti and hcp Co, the k-mesh lacks some of the cell's symmetry along its long axis, which the DFT code may warn of. The effect wasn't measured.", "values": [{"property": "volume that one dissolved atom adds", "value": -2.39, "unit": "Å³"}, {"property": "free energy of segregation to the boundaries", "value": -0.362, "unit": "eV"}, {"property": "segregation energy at the deepest site that was calculated", "value": -0.709, "unit": "eV"}], "free_energy_of_segregation_eV_by_kelvin": {"400": -0.381, "500": -0.373, "600": -0.367, "700": -0.362, "800": -0.36, "900": -0.359}, "report": "Ru is hcp here, with a = 2.704 Å, c = 4.262 Å and a bulk modulus of 339 GPa.\nIn the grain, Ni (in place of one Ru, 12 neighbours at 2.63–2.69 Å and the next at 3.78) changes the volume by -2.39 Å³, or -18% of one Ru atom's. The learned potential PET-OMat relaxed that cell, and r²SCAN relaxed it further.\nThe energy to move one Ni from the grain to each site, without vibrations, so that a negative one attracts it. The learned potential PET-OMat picked and first relaxed these sites, and r²SCAN in the DFT code relaxed them further wherever its forces asked for that. A site's number names a place in that clean boundary, and is the same for every solute in this metal. Its count can take in other sites that are nearly alike.\n  Σ7(21-30) tilt, clean 1.90 J/m² at 0 K:\n    -0.71 eV, counted as 6.6 sites/nm² (in place of one Ru, 0.1 Å from site 1, 10 neighbours at 2.40–2.67 Å and the next at 3.56)\n    -0.43 eV, counted as 6.6 sites/nm² (in place of one Ru, 0.1 Å from site 2, 10 neighbours at 2.54–2.78 Å and the next at 3.68)\n    -0.19 eV, counted as 6.6 sites/nm² (in place of one Ru, 0.2 Å from site 3, 9 neighbours at 2.39–2.74 Å and the next at 3.17)\n  (11-22) twin, clean 0.77 J/m² at 0 K:\n    -0.20 eV, counted as 16.9 sites/nm² (in place of one Ru, 0.0 Å from site 1, with like sites only 2.50 Å apart, 11 neighbours at 2.50–2.76 Å and the next at 3.66)\n    -0.12 eV, counted as 25.4 sites/nm² (in place of one Ru, 0.0 Å from site 4, with like sites only 2.63 Å apart, 12 neighbours at 2.61–2.75 Å and the next at 3.72)\n    -0.07 eV, counted as 25.4 sites/nm² (in place of one Ru, 0.0 Å from site 2, with like sites only 2.65 Å apart, 12 neighbours at 2.60–2.73 Å and the next at 3.73)\n  Σ7(0001) twist, clean 1.19 J/m² at 0 K:\n    -0.43 eV, counted as 4.5 sites/nm² (in place of one Ru, with the grains slid, 10 neighbours at 2.41–2.76 Å and the next at 3.49)\n    -0.40 eV, counted as 2.3 sites/nm² (in place of one Ru, 0.2 Å from site 8, 10 neighbours at 2.42–2.76 Å and the next at 3.39)\n    -0.31 eV, counted as 2.3 sites/nm² (in place of one Ru, 0.1 Å from site 11, 12 neighbours at 2.62–2.84 Å and the next at 3.72)\nTo the three boundaries together, at 700 K and a quarter of a monolayer, the free energy of segregation is -0.36 eV. It would be -0.39 without the vibrations and thermal expansion, which are the learned potential's, on the structures that it relaxed.", "cells": [{"cell": "clean grain", "k_mesh": [5, 5, 5], "energy_eV": -565507.420461315, "stress_GPa": [[-0.1759, 0.0, -0.0], [0.0, -0.1759, -0.0], [-0.0, -0.0, -0.1115]], "total_site_moment_bohr_magnetons": 0.0, "start_made_by": "the ideal lattice", "start_angstrom": {"symbols": ["Ru", "Ru", "Ru", "Ru", "Ru", "Ru", "Ru", "Ru", "Ru", "Ru", "Ru", "Ru", "Ru", "Ru", "Ru", "Ru", "Ru", "Ru", "Ru", "Ru", "Ru", "Ru", "Ru", "Ru", "Ru", "Ru", "Ru", "Ru", "Ru", "Ru", "Ru", "Ru", "Ru", "Ru", "Ru", "Ru", "Ru", "Ru", "Ru", "Ru", "Ru", "Ru", "Ru", "Ru", "Ru", "Ru", "Ru", "Ru", "Ru", "Ru", "Ru", "Ru", "Ru", "Ru", "Ru", "Ru", "Ru", "Ru", "Ru", "Ru", "Ru", "Ru", "Ru", "Ru", "Ru", "Ru", "Ru", "Ru", "Ru", "Ru", "Ru", "Ru", "Ru", "Ru", "Ru", "Ru", "Ru", "Ru", "Ru", "Ru", "Ru", "Ru", "Ru", "Ru", "Ru", "Ru", "Ru", "Ru", "Ru", "Ru", "Ru", "Ru", "Ru", "Ru", "Ru", "Ru"], "cell": [[10.8148, 0.0, 0.0], [-5.4074, 9.365892, 0.0], [0.0, 0.0, 12.7848]], "positions": [[0.0, 0.0, 0.0], [0.0, 1.560982, 2.1308], [0.0, 0.0, 4.2616], [0.0, 1.560982, 6.3924], [0.0, 0.0, 8.5232], [0.0, 1.560982, 10.654], [-1.35185, 2.341473, 0.0], [-1.35185, 3.902455, 2.1308], [-1.35185, 2.341473, 4.2616], [-1.35185, 3.902455, 6.3924], [-1.35185, 2.341473, 8.5232], [-1.35185, 3.902455, 10.654], [-2.7037, 4.682946, 0.0], [-2.7037, 6.243928, 2.1308], [-2.7037, 4.682946, 4.2616], [-2.7037, 6.243928, 6.3924], [-2.7037, 4.682946, 8.5232], [-2.7037, 6.243928, 10.654], [-4.05555, 7.024419, 0.0], [-4.05555, 8.585401, 2.1308], [-4.05555, 7.024419, 4.2616], [-4.05555, 8.585401, 6.3924], [-4.05555, 7.024419, 8.5232], [-4.05555, 8.585401, 10.654], [2.7037, 0.0, 0.0], [2.7037, 1.560982, 2.1308], [2.7037, 0.0, 4.2616], [2.7037, 1.560982, 6.3924], [2.7037, 0.0, 8.5232], [2.7037, 1.560982, 10.654], [1.35185, 2.341473, 0.0], [1.35185, 3.902455, 2.1308], [1.35185, 2.341473, 4.2616], [1.35185, 3.902455, 6.3924], [1.35185, 2.341473, 8.5232], [1.35185, 3.902455, 10.654], [0.0, 4.682946, 0.0], [0.0, 6.243928, 2.1308], [0.0, 4.682946, 4.2616], [0.0, 6.243928, 6.3924], [0.0, 4.682946, 8.5232], [0.0, 6.243928, 10.654], [-1.35185, 7.024419, 0.0], [-1.35185, 8.585401, 2.1308], [-1.35185, 7.024419, 4.2616], [-1.35185, 8.585401, 6.3924], [-1.35185, 7.024419, 8.5232], [-1.35185, 8.585401, 10.654], [5.4074, 0.0, 0.0], [5.4074, 1.560982, 2.1308], [5.4074, 0.0, 4.2616], [5.4074, 1.560982, 6.3924], [5.4074, 0.0, 8.5232], [5.4074, 1.560982, 10.654], [4.05555, 2.341473, 0.0], [4.05555, 3.902455, 2.1308], [4.05555, 2.341473, 4.2616], [4.05555, 3.902455, 6.3924], [4.05555, 2.341473, 8.5232], [4.05555, 3.902455, 10.654], [2.7037, 4.682946, 0.0], [2.7037, 6.243928, 2.1308], [2.7037, 4.682946, 4.2616], [2.7037, 6.243928, 6.3924], [2.7037, 4.682946, 8.5232], [2.7037, 6.243928, 10.654], [1.35185, 7.024419, 0.0], [1.35185, 8.585401, 2.1308], [1.35185, 7.024419, 4.2616], [1.35185, 8.585401, 6.3924], [1.35185, 7.024419, 8.5232], [1.35185, 8.585401, 10.654], [8.1111, 0.0, 0.0], [8.1111, 1.560982, 2.1308], [8.1111, 0.0, 4.2616], [8.1111, 1.560982, 6.3924], [8.1111, 0.0, 8.5232], [8.1111, 1.560982, 10.654], [6.75925, 2.341473, 0.0], [6.75925, 3.902455, 2.1308], [6.75925, 2.341473, 4.2616], [6.75925, 3.902455, 6.3924], [6.75925, 2.341473, 8.5232], [6.75925, 3.902455, 10.654], [5.4074, 4.682946, 0.0], [5.4074, 6.243928, 2.1308], [5.4074, 4.682946, 4.2616], [5.4074, 6.243928, 6.3924], [5.4074, 4.682946, 8.5232], [5.4074, 6.243928, 10.654], [4.05555, 7.024419, 0.0], [4.05555, 8.585401, 2.1308], [4.05555, 7.024419, 4.2616], [4.05555, 8.585401, 6.3924], [4.05555, 7.024419, 8.5232], [4.05555, 8.585401, 10.654]]}, "relaxed_by_dft_angstrom": {"symbols": ["Ru", "Ru", "Ru", "Ru", "Ru", "Ru", "Ru", "Ru", "Ru", "Ru", "Ru", "Ru", "Ru", "Ru", "Ru", "Ru", "Ru", "Ru", "Ru", "Ru", "Ru", "Ru", "Ru", "Ru", "Ru", "Ru", "Ru", "Ru", "Ru", "Ru", "Ru", "Ru", "Ru", "Ru", "Ru", "Ru", "Ru", "Ru", "Ru", "Ru", "Ru", "Ru", "Ru", "Ru", "Ru", "Ru", "Ru", "Ru", "Ru", "Ru", "Ru", "Ru", "Ru", "Ru", "Ru", "Ru", "Ru", "Ru", "Ru", "Ru", "Ru", "Ru", "Ru", "Ru", "Ru", "Ru", "Ru", "Ru", "Ru", "Ru", "Ru", "Ru", "Ru", "Ru", "Ru", "Ru", "Ru", "Ru", "Ru", "Ru", "Ru", "Ru", "Ru", "Ru", "Ru", "Ru", "Ru", "Ru", "Ru", "Ru", "Ru", "Ru", "Ru", "Ru", "Ru", "Ru"], "cell": [[10.8148, 0.0, 0.0], [-5.4074, 9.365892, 0.0], [0.0, 0.0, 12.7848]], "positions": [[-0.0, -0.0, -0.0], [0.0, 1.560982, 2.1308], [-0.0, -0.0, 4.2616], [0.0, 1.560982, 6.3924], [-0.0, -0.0, 8.5232], [0.0, 1.560982, 10.654], [-1.35185, 2.341473, -0.0], [-1.35185, 3.902455, 2.1308], [-1.35185, 2.341473, 4.2616], [-1.35185, 3.902455, 6.3924], [-1.35185, 2.341473, 8.5232], [-1.35185, 3.902455, 10.654], [-2.7037, 4.682946, -0.0], [-2.7037, 6.243928, 2.1308], [-2.7037, 4.682946, 4.2616], [-2.7037, 6.243928, 6.3924], [-2.7037, 4.682946, 8.5232], [-2.7037, 6.243928, 10.654], [-4.05555, 7.024419, -0.0], [-4.05555, 8.585401, 2.1308], [-4.05555, 7.024419, 4.2616], [-4.05555, 8.585401, 6.3924], [-4.05555, 7.024419, 8.5232], [-4.05555, 8.585401, 10.654], [2.7037, -0.0, -0.0], [2.7037, 1.560982, 2.1308], [2.7037, -0.0, 4.2616], [2.7037, 1.560982, 6.3924], [2.7037, -0.0, 8.5232], [2.7037, 1.560982, 10.654], [1.35185, 2.341473, -0.0], [1.35185, 3.902455, 2.1308], [1.35185, 2.341473, 4.2616], [1.35185, 3.902455, 6.3924], [1.35185, 2.341473, 8.5232], [1.35185, 3.902455, 10.654], [-0.0, 4.682946, -0.0], [0.0, 6.243928, 2.1308], [-0.0, 4.682946, 4.2616], [0.0, 6.243928, 6.3924], [-0.0, 4.682946, 8.5232], [0.0, 6.243928, 10.654], [-1.35185, 7.024419, -0.0], [-1.35185, 8.585401, 2.1308], [-1.35185, 7.024419, 4.2616], [-1.35185, 8.585401, 6.3924], [-1.35185, 7.024419, 8.5232], [-1.35185, 8.585401, 10.654], [5.4074, -0.0, -0.0], [5.4074, 1.560982, 2.1308], [5.4074, -0.0, 4.2616], [5.4074, 1.560982, 6.3924], [5.4074, -0.0, 8.5232], [5.4074, 1.560982, 10.654], [4.05555, 2.341473, -0.0], [4.05555, 3.902455, 2.1308], [4.05555, 2.341473, 4.2616], [4.05555, 3.902455, 6.3924], [4.05555, 2.341473, 8.5232], [4.05555, 3.902455, 10.654], [2.7037, 4.682946, -0.0], [2.7037, 6.243928, 2.1308], [2.7037, 4.682946, 4.2616], [2.7037, 6.243928, 6.3924], [2.7037, 4.682946, 8.5232], [2.7037, 6.243928, 10.654], [1.35185, 7.024419, -0.0], [1.35185, 8.585401, 2.1308], [1.35185, 7.024419, 4.2616], [1.35185, 8.585401, 6.3924], [1.35185, 7.024419, 8.5232], [1.35185, 8.585401, 10.654], [8.1111, -0.0, -0.0], [8.1111, 1.560982, 2.1308], [8.1111, -0.0, 4.2616], [8.1111, 1.560982, 6.3924], [8.1111, -0.0, 8.5232], [8.1111, 1.560982, 10.654], [6.75925, 2.341473, -0.0], [6.75925, 3.902455, 2.1308], [6.75925, 2.341473, 4.2616], [6.75925, 3.902455, 6.3924], [6.75925, 2.341473, 8.5232], [6.75925, 3.902455, 10.654], [5.4074, 4.682946, -0.0], [5.4074, 6.243928, 2.1308], [5.4074, 4.682946, 4.2616], [5.4074, 6.243928, 6.3924], [5.4074, 4.682946, 8.5232], [5.4074, 6.243928, 10.654], [4.05555, 7.024419, -0.0], [4.05555, 8.585401, 2.1308], [4.05555, 7.024419, 4.2616], [4.05555, 8.585401, 6.3924], [4.05555, 7.024419, 8.5232], [4.05555, 8.585401, 10.654]]}}, {"cell": "grain with one Ni", "site": "in place of one Ru, 12 neighbours at 2.63–2.69 Å and the next at 3.78", "energy_from_the_grain_eV": 0.0, "k_mesh": [5, 5, 5], "energy_eV": -565461.474153891, "stress_GPa": [[0.4496, -0.0, -0.0], [-0.0, 0.4496, -0.0], [-0.0, -0.0, 0.5136]], "total_site_moment_bohr_magnetons": 0.0, "start_made_by": "relaxation in the learned potential PET-OMat", "start_angstrom": {"symbols": ["Ni", "Ru", "Ru", "Ru", "Ru", "Ru", "Ru", "Ru", "Ru", "Ru", "Ru", "Ru", "Ru", "Ru", "Ru", "Ru", "Ru", "Ru", "Ru", "Ru", "Ru", "Ru", "Ru", "Ru", "Ru", "Ru", "Ru", "Ru", "Ru", "Ru", "Ru", "Ru", "Ru", "Ru", "Ru", "Ru", "Ru", "Ru", "Ru", "Ru", "Ru", "Ru", "Ru", "Ru", "Ru", "Ru", "Ru", "Ru", "Ru", "Ru", "Ru", "Ru", "Ru", "Ru", "Ru", "Ru", "Ru", "Ru", "Ru", "Ru", "Ru", "Ru", "Ru", "Ru", "Ru", "Ru", "Ru", "Ru", "Ru", "Ru", "Ru", "Ru", "Ru", "Ru", "Ru", "Ru", "Ru", "Ru", "Ru", "Ru", "Ru", "Ru", "Ru", "Ru", "Ru", "Ru", "Ru", "Ru", "Ru", "Ru", "Ru", "Ru", "Ru", "Ru", "Ru", "Ru"], "cell": [[10.8148, 0.0, 0.0], [-5.4074, 9.365892, 0.0], [0.0, 0.0, 12.7848]], "positions": [[0.000944, 0.003896, 0.004883], [0.000944, 1.549029, 2.135277], [0.000944, 0.003896, 4.266141], [0.000944, 1.565084, 6.397283], [0.000944, 0.003896, 8.528426], [0.000944, 1.549029, 10.65929], [-1.349463, 2.340728, 0.004883], [-1.35104, 3.908411, 2.135051], [-1.348319, 2.344777, 4.262103], [-1.350677, 3.905641, 6.397283], [-1.348319, 2.344777, 8.532463], [-1.35104, 3.908411, 10.659515], [-2.702193, 4.687167, 0.004883], [-2.701039, 6.246678, 2.135051], [-2.702693, 4.686879, 4.266529], [-2.703257, 6.248378, 6.397283], [-2.702693, 4.686879, 8.528037], [-2.701039, 6.246678, 10.659515], [-4.057904, 7.031885, 0.004883], [-4.068332, 8.597222, 2.135277], [-4.053826, 7.030852, 4.262103], [-4.054428, 8.589195, 6.397283], [-4.053826, 7.030852, 8.532463], [-4.068332, 8.597222, 10.65929], [2.699903, 0.004968, 0.004883], [2.703212, 1.564052, 2.131323], [2.702837, 0.001952, 4.262103], [2.702874, 1.563856, 6.397283], [2.702837, 0.001952, 8.532463], [2.703212, 1.564052, 10.663243], [1.351351, 2.340728, 0.004883], [1.352928, 3.908411, 2.135051], [1.350207, 2.344777, 4.262103], [1.352565, 3.905641, 6.397283], [1.350207, 2.344777, 8.532463], [1.352928, 3.908411, 10.659515], [0.000944, 4.689886, 0.004883], [0.000944, 6.247824, 2.135945], [0.000944, 4.686945, 4.264745], [0.000944, 6.247824, 6.397283], [0.000944, 4.686945, 8.529822], [0.000944, 6.247824, 10.658621], [-1.34827, 7.026793, 0.004883], [-1.349055, 8.588384, 2.135051], [-1.350817, 7.028264, 4.264745], [-1.351636, 8.589454, 6.397283], [-1.350817, 7.028264, 8.529822], [-1.349055, 8.588384, 10.659515], [5.408344, 0.003246, 0.004883], [5.408344, 1.565135, 2.136872], [5.408344, 0.003824, 4.266529], [5.408344, 1.564499, 6.397283], [5.408344, 0.003824, 8.528037], [5.408344, 1.565135, 10.657694], [4.057187, 2.34577, 0.004883], [4.056716, 3.906223, 2.136872], [4.054798, 2.34439, 4.265544], [4.056165, 3.906541, 6.397283], [4.054798, 2.34439, 8.529022], [4.056716, 3.906223, 10.657694], [2.704081, 4.687167, 0.004883], [2.702927, 6.246678, 2.135051], [2.704581, 4.686879, 4.266529], [2.705145, 6.248378, 6.397283], [2.704581, 4.686879, 8.528037], [2.702927, 6.246678, 10.659515], [1.350158, 7.026793, 0.004883], [1.350943, 8.588384, 2.135051], [1.352705, 7.028264, 4.264745], [1.353524, 8.589454, 6.397283], [1.352705, 7.028264, 8.529822], [1.350943, 8.588384, 10.659515], [8.116785, 0.004968, 0.004883], [8.113476, 1.564052, 2.131323], [8.113851, 0.001952, 4.262103], [8.113814, 1.563856, 6.397283], [8.113851, 0.001952, 8.532463], [8.113476, 1.564052, 10.663243], [6.759501, 2.34577, 0.004883], [6.759972, 3.906223, 2.136872], [6.76189, 2.34439, 4.265544], [6.760523, 3.906541, 6.397283], [6.76189, 2.34439, 8.529022], [6.759972, 3.906223, 10.657694], [5.408344, 4.686042, 0.004883], [5.408344, 6.249478, 2.131323], [5.408344, 4.688801, 4.265544], [5.408344, 6.249869, 6.397283], [5.408344, 4.688801, 8.529022], [5.408344, 6.249478, 10.663243], [4.059792, 7.031885, 0.004883], [4.07022, 8.597222, 2.135277], [4.055714, 7.030852, 4.262103], [4.056316, 8.589195, 6.397283], [4.055714, 7.030852, 8.532463], [4.07022, 8.597222, 10.65929]]}, "relaxed_by_dft_angstrom": {"symbols": ["Ni", "Ru", "Ru", "Ru", "Ru", "Ru", "Ru", "Ru", "Ru", "Ru", "Ru", "Ru", "Ru", "Ru", "Ru", "Ru", "Ru", "Ru", "Ru", "Ru", "Ru", "Ru", "Ru", "Ru", "Ru", "Ru", "Ru", "Ru", "Ru", "Ru", "Ru", "Ru", "Ru", "Ru", "Ru", "Ru", "Ru", "Ru", "Ru", "Ru", "Ru", "Ru", "Ru", "Ru", "Ru", "Ru", "Ru", "Ru", "Ru", "Ru", "Ru", "Ru", "Ru", "Ru", "Ru", "Ru", "Ru", "Ru", "Ru", "Ru", "Ru", "Ru", "Ru", "Ru", "Ru", "Ru", "Ru", "Ru", "Ru", "Ru", "Ru", "Ru", "Ru", "Ru", "Ru", "Ru", "Ru", "Ru", "Ru", "Ru", "Ru", "Ru", "Ru", "Ru", "Ru", "Ru", "Ru", "Ru", "Ru", "Ru", "Ru", "Ru", "Ru", "Ru", "Ru", "Ru"], "cell": [[10.8148, 0.0, 0.0], [-5.4074, 9.365892, 0.0], [0.0, 0.0, 12.7848]], "positions": [[0.000944, 0.003896, 0.004883], [0.000944, 1.547072, 2.13364], [0.000944, 0.003896, 4.268832], [0.000944, 1.564408, 6.397283], [0.000944, 0.003896, 8.525734], [0.000944, 1.547072, 10.660927], [-1.345638, 2.337398, 0.004883], [-1.352242, 3.908427, 2.133541], [-1.346782, 2.344808, 4.260601], [-1.351125, 3.90403, 6.397283], [-1.346782, 2.344808, 8.533965], [-1.352242, 3.908427, 10.661025], [-2.704404, 4.685891, 0.004883], [-2.701627, 6.245629, 2.133541], [-2.70294, 4.686736, 4.266099], [-2.704876, 6.248795, 6.397283], [-2.70294, 4.686736, 8.528467], [-2.701627, 6.245629, 10.661025], [-4.058875, 7.036863, 0.004883], [-4.070027, 8.598201, 2.13364], [-4.05303, 7.032167, 4.260601], [-4.055013, 8.589532, 6.397283], [-4.05303, 7.032167, 8.533965], [-4.070027, 8.598201, 10.660927], [2.695107, 0.00332, 0.004883], [2.704387, 1.56473, 2.130768], [2.702096, 0.000606, 4.260601], [2.703382, 1.56415, 6.397283], [2.702096, 0.000606, 8.533965], [2.704387, 1.56473, 10.663798], [1.347526, 2.337398, 0.004883], [1.35413, 3.908427, 2.133541], [1.34867, 2.344808, 4.260601], [1.353013, 3.90403, 6.397283], [1.34867, 2.344808, 8.533965], [1.35413, 3.908427, 10.661025], [0.000944, 4.690553, 0.004883], [0.000944, 6.247824, 2.138396], [0.000944, 4.685719, 4.265216], [0.000944, 6.247824, 6.397283], [0.000944, 4.685719, 8.52935], [0.000944, 6.247824, 10.65617], [-1.347692, 7.02646, 0.004883], [-1.348441, 8.589417, 2.133541], [-1.351879, 7.028877, 4.265216], [-1.352807, 8.590648, 6.397283], [-1.351879, 7.028877, 8.52935], [-1.348441, 8.589417, 10.661025], [5.408344, 0.005799, 0.004883], [5.408344, 1.564929, 2.138184], [5.408344, 0.004109, 4.266099], [5.408344, 1.564763, 6.397283], [5.408344, 0.004109, 8.528467], [5.408344, 1.564929, 10.656383], [4.057402, 2.345894, 0.004883], [4.056538, 3.906326, 2.138184], [4.054257, 2.344078, 4.265124], [4.056394, 3.906409, 6.397283], [4.054257, 2.344078, 8.529442], [4.056538, 3.906326, 10.656383], [2.706292, 4.685891, 0.004883], [2.703515, 6.245629, 2.133541], [2.704828, 4.686736, 4.266099], [2.706764, 6.248795, 6.397283], [2.704828, 4.686736, 8.528467], [2.703515, 6.245629, 10.661025], [1.34958, 7.02646, 0.004883], [1.350329, 8.589417, 2.133541], [1.353767, 7.028877, 4.265216], [1.354695, 8.590648, 6.397283], [1.353767, 7.028877, 8.52935], [1.350329, 8.589417, 10.661025], [8.121581, 0.00332, 0.004883], [8.112301, 1.56473, 2.130768], [8.114592, 0.000606, 4.260601], [8.113306, 1.56415, 6.397283], [8.114592, 0.000606, 8.533965], [8.112301, 1.56473, 10.663798], [6.759286, 2.345894, 0.004883], [6.76015, 3.906326, 2.138184], [6.762431, 2.344078, 4.265124], [6.760294, 3.906409, 6.397283], [6.762431, 2.344078, 8.529442], [6.76015, 3.906326, 10.656383], [5.408344, 4.685794, 0.004883], [5.408344, 6.248122, 2.130768], [5.408344, 4.689425, 4.265124], [5.408344, 6.249282, 6.397283], [5.408344, 4.689425, 8.529442], [5.408344, 6.248122, 10.663798], [4.060763, 7.036863, 0.004883], [4.071915, 8.598201, 2.13364], [4.054918, 7.032167, 4.260601], [4.056901, 8.589532, 6.397283], [4.054918, 7.032167, 8.533965], [4.071915, 8.598201, 10.660927]]}}, {"cell": "clean Σ7(21-30) tilt boundary", "k_mesh": [4, 5, 2], "energy_eV": -518367.3519199305, "stress_GPa": [[-1.9468, 0.0, -0.1943], [0.0, -1.3993, 0.0], [-0.1943, 0.0, 0.2941]], "total_site_moment_bohr_magnetons": 0.0, "start_made_by": "relaxation in the learned potential PET-OMat", "start_angstrom": {"symbols": ["Ru", "Ru", "Ru", "Ru", "Ru", "Ru", "Ru", "Ru", "Ru", "Ru", "Ru", "Ru", "Ru", "Ru", "Ru", "Ru", "Ru", "Ru", "Ru", "Ru", "Ru", "Ru", "Ru", "Ru", "Ru", "Ru", "Ru", "Ru", "Ru", "Ru", "Ru", "Ru", "Ru", "Ru", "Ru", "Ru", "Ru", "Ru", "Ru", "Ru", "Ru", "Ru", "Ru", "Ru", "Ru", "Ru", "Ru", "Ru", "Ru", "Ru", "Ru", "Ru", "Ru", "Ru", "Ru", "Ru", "Ru", "Ru", "Ru", "Ru", "Ru", "Ru", "Ru", "Ru", "Ru", "Ru", "Ru", "Ru", "Ru", "Ru", "Ru", "Ru", "Ru", "Ru", "Ru", "Ru", "Ru", "Ru", "Ru", "Ru", "Ru", "Ru", "Ru", "Ru", "Ru", "Ru", "Ru", "Ru"], "cell": [[8.5232, 0.0, 0.0], [0.0, 7.153318, 0.0], [1.70464, 0.0, 19.963102]], "positions": [[2.776011, 2.467743, 15.39918], [4.81435, 0.773659, 15.719902], [2.808859, 4.809463, 16.422258], [4.910156, 3.308868, 16.615351], [2.728512, 0.270566, 17.133561], [4.891483, 5.930057, 17.470215], [2.756211, 2.788362, 18.078582], [4.881137, 1.284975, 18.338855], [2.767071, 5.379304, 18.95498], [4.892705, 3.832356, 19.229319], [2.755168, 0.773532, 19.828741], [3.191268, 6.391709, 0.158224], [1.053731, 3.332886, 0.757645], [3.179365, 1.785938, 1.031984], [1.065299, 5.880266, 1.648109], [3.190225, 4.376879, 1.908382], [1.054953, 1.235184, 2.516749], [3.217925, 6.894676, 2.853404], [1.03628, 3.856374, 3.371614], [3.137577, 2.355778, 3.564706], [1.132086, 6.391582, 4.267062], [3.170425, 4.697498, 4.587784], [1.891945, 6.044402, 14.569336], [4.115206, 4.350318, 14.248614], [1.859097, 1.232805, 13.546257], [4.0194, 6.885527, 13.353165], [1.939445, 3.847225, 12.834955], [4.038073, 2.353398, 12.4983], [1.911745, 6.365021, 11.889934], [4.048419, 4.861634, 11.62966], [1.900885, 1.802645, 11.013536], [4.036851, 0.255697, 10.739197], [1.912788, 4.350191, 10.139775], [4.033648, 2.81505, 9.847189], [1.909585, 6.909545, 9.247768], [4.045551, 5.362597, 8.973429], [1.898017, 2.303607, 8.357304], [4.034691, 0.800221, 8.097031], [1.908363, 4.811843, 7.488664], [4.006992, 3.318017, 7.15201], [1.927036, 0.279715, 6.6338], [4.087339, 5.932437, 6.440707], [1.83123, 2.814923, 5.738351], [4.054491, 1.120839, 5.417629], [7.037611, 2.467743, 15.39918], [9.07595, 0.773659, 15.719902], [7.070459, 4.809463, 16.422258], [9.171756, 3.308868, 16.615351], [6.990112, 0.270566, 17.133561], [9.153083, 5.930057, 17.470215], [7.017811, 2.788362, 18.078582], [9.142737, 1.284975, 18.338855], [7.028671, 5.379304, 18.95498], [9.154305, 3.832356, 19.229319], [7.016768, 0.773532, 19.828741], [7.452868, 6.391709, 0.158224], [5.315331, 3.332886, 0.757645], [7.440965, 1.785938, 1.031984], [5.326899, 5.880266, 1.648109], [7.451825, 4.376879, 1.908382], [5.316553, 1.235184, 2.516749], [7.479525, 6.894676, 2.853404], [5.29788, 3.856374, 3.371614], [7.399177, 2.355778, 3.564706], [5.393686, 6.391582, 4.267062], [7.432025, 4.697498, 4.587784], [6.153545, 6.044402, 14.569336], [8.376806, 4.350318, 14.248614], [6.120697, 1.232805, 13.546257], [8.281, 6.885527, 13.353165], [6.201045, 3.847225, 12.834955], [8.299673, 2.353398, 12.4983], [6.173345, 6.365021, 11.889934], [8.310019, 4.861634, 11.62966], [6.162485, 1.802645, 11.013536], [8.298451, 0.255697, 10.739197], [6.174388, 4.350191, 10.139775], [8.295248, 2.81505, 9.847189], [6.171185, 6.909545, 9.247768], [8.307151, 5.362597, 8.973429], [6.159617, 2.303607, 8.357304], [8.296291, 0.800221, 8.097031], [6.169963, 4.811843, 7.488664], [8.268592, 3.318017, 7.15201], [6.188636, 0.279715, 6.6338], [8.348939, 5.932437, 6.440707], [6.09283, 2.814923, 5.738351], [8.316091, 1.120839, 5.417629]]}, "relaxed_by_dft_angstrom": {"symbols": ["Ru", "Ru", "Ru", "Ru", "Ru", "Ru", "Ru", "Ru", "Ru", "Ru", "Ru", "Ru", "Ru", "Ru", "Ru", "Ru", "Ru", "Ru", "Ru", "Ru", "Ru", "Ru", "Ru", "Ru", "Ru", "Ru", "Ru", "Ru", "Ru", "Ru", "Ru", "Ru", "Ru", "Ru", "Ru", "Ru", "Ru", "Ru", "Ru", "Ru", "Ru", "Ru", "Ru", "Ru", "Ru", "Ru", "Ru", "Ru", "Ru", "Ru", "Ru", "Ru", "Ru", "Ru", "Ru", "Ru", "Ru", "Ru", "Ru", "Ru", "Ru", "Ru", "Ru", "Ru", "Ru", "Ru", "Ru", "Ru", "Ru", "Ru", "Ru", "Ru", "Ru", "Ru", "Ru", "Ru", "Ru", "Ru", "Ru", "Ru", "Ru", "Ru", "Ru", "Ru", "Ru", "Ru", "Ru", "Ru"], "cell": [[8.5232, 0.0, 0.0], [0.0, 7.153318, 0.0], [1.70464, 0.0, 19.963102]], "positions": [[2.792939, 2.470579, 15.385663], [4.820038, 0.774963, 15.722525], [2.79721, 4.809615, 16.422747], [4.915034, 3.316141, 16.624051], [2.727698, 0.266132, 17.116726], [4.895806, 5.927528, 17.459346], [2.752251, 2.7919, 18.072593], [4.882865, 1.288611, 18.333454], [2.772863, 5.387952, 18.953972], [4.893718, 3.840813, 19.221853], [2.755332, 0.76991, 19.826138], [3.191104, 6.395331, 0.160826], [1.052719, 3.324428, 0.765111], [3.173573, 1.777289, 1.032992], [1.063571, 5.87663, 1.65351], [3.194185, 4.373341, 1.914371], [1.05063, 1.237713, 2.527618], [3.218738, 6.89911, 2.870238], [1.031402, 3.849101, 3.362913], [3.149226, 2.355627, 3.564217], [1.126398, 6.390279, 4.264439], [3.153497, 4.694662, 4.601301], [1.875017, 6.047238, 14.582852], [4.109518, 4.351622, 14.24599], [1.870746, 1.232956, 13.545768], [4.014522, 6.8928, 13.344464], [1.940258, 3.842791, 12.851789], [4.03375, 2.350869, 12.509169], [1.915705, 6.368559, 11.895922], [4.046691, 4.86527, 11.635061], [1.895093, 1.811293, 11.014543], [4.035839, 0.264154, 10.746662], [1.912624, 4.346569, 10.142377], [4.033812, 2.818672, 9.844587], [1.910598, 6.901087, 9.240302], [4.051343, 5.353948, 8.972421], [1.899745, 2.299971, 8.351903], [4.030731, 0.796682, 8.091042], [1.912686, 4.814372, 7.477795], [4.006178, 3.322451, 7.135175], [1.931914, 0.272442, 6.6425], [4.07569, 5.932286, 6.441196], [1.836918, 2.81362, 5.740974], [4.071419, 1.118003, 5.404112], [7.054539, 2.470579, 15.385663], [9.081638, 0.774963, 15.722525], [7.05881, 4.809615, 16.422747], [9.176634, 3.316141, 16.624051], [6.989298, 0.266132, 17.116726], [9.157406, 5.927528, 17.459346], [7.013851, 2.7919, 18.072593], [9.144465, 1.288611, 18.333454], [7.034463, 5.387952, 18.953972], [9.155318, 3.840813, 19.221853], [7.016932, 0.76991, 19.826138], [7.452704, 6.395331, 0.160826], [5.314319, 3.324428, 0.765111], [7.435173, 1.777289, 1.032992], [5.325171, 5.87663, 1.65351], [7.455785, 4.373341, 1.914371], [5.31223, 1.237713, 2.527618], [7.480338, 6.89911, 2.870238], [5.293002, 3.849101, 3.362913], [7.410826, 2.355627, 3.564217], [5.387998, 6.390279, 4.264439], [7.415097, 4.694662, 4.601301], [6.136617, 6.047238, 14.582852], [8.371118, 4.351622, 14.24599], [6.132346, 1.232956, 13.545768], [8.276122, 6.8928, 13.344464], [6.201858, 3.842791, 12.851789], [8.29535, 2.350869, 12.509169], [6.177305, 6.368559, 11.895922], [8.308291, 4.86527, 11.635061], [6.156693, 1.811293, 11.014543], [8.297439, 0.264154, 10.746662], [6.174224, 4.346569, 10.142377], [8.295412, 2.818672, 9.844587], [6.172198, 6.901087, 9.240302], [8.312943, 5.353948, 8.972421], [6.161345, 2.299971, 8.351903], [8.292331, 0.796682, 8.091042], [6.174286, 4.814372, 7.477795], [8.267778, 3.322451, 7.135175], [6.193514, 0.272442, 6.6425], [8.33729, 5.932286, 6.441196], [6.098518, 2.81362, 5.740974], [8.333019, 1.118003, 5.404112]]}}, {"cell": "Σ7(21-30) tilt boundary with one Ni", "site": "in place of one Ru, 0.1 Å from site 1, 10 neighbours at 2.40–2.67 Å and the next at 3.56", "energy_from_the_grain_eV": -0.709, "k_mesh": [4, 5, 2], "energy_eV": -518322.10631516314, "stress_GPa": [[-1.1252, -0.0767, -0.0352], [-0.0767, -0.4077, -0.1326], [-0.0352, -0.1326, 1.4489]], "total_site_moment_bohr_magnetons": 0.0, "start_made_by": "relaxation in the learned potential PET-OMat", "start_angstrom": {"symbols": ["Ru", "Ru", "Ni", "Ru", "Ru", "Ru", "Ru", "Ru", "Ru", "Ru", "Ru", "Ru", "Ru", "Ru", "Ru", "Ru", "Ru", "Ru", "Ru", "Ru", "Ru", "Ru", "Ru", "Ru", "Ru", "Ru", "Ru", "Ru", "Ru", "Ru", "Ru", "Ru", "Ru", "Ru", "Ru", "Ru", "Ru", "Ru", "Ru", "Ru", "Ru", "Ru", "Ru", "Ru", "Ru", "Ru", "Ru", "Ru", "Ru", "Ru", "Ru", "Ru", "Ru", "Ru", "Ru", "Ru", "Ru", "Ru", "Ru", "Ru", "Ru", "Ru", "Ru", "Ru", "Ru", "Ru", "Ru", "Ru", "Ru", "Ru", "Ru", "Ru", "Ru", "Ru", "Ru", "Ru", "Ru", "Ru", "Ru", "Ru", "Ru", "Ru", "Ru", "Ru", "Ru", "Ru", "Ru", "Ru"], "cell": [[8.5232, 0.0, 0.0], [0.0, 7.153318, 0.0], [1.70464, 0.0, 19.963102]], "positions": [[2.773646, 2.546178, 15.374524], [4.808838, 0.803349, 15.716847], [2.806226, 4.806851, 16.494727], [4.904912, 3.345266, 16.618772], [2.722216, 0.263057, 17.092288], [4.891299, 5.925184, 17.410394], [2.7544, 2.789018, 18.061905], [4.879459, 1.29219, 18.325916], [2.76954, 5.392585, 18.943046], [4.890558, 3.844393, 19.210866], [2.752995, 0.780121, 19.811289], [3.189046, 6.401578, 0.146484], [1.051904, 3.328735, 0.754123], [3.174221, 1.783407, 1.025738], [1.063174, 5.876296, 1.63257], [3.194196, 4.37498, 1.90691], [1.051511, 1.240831, 2.515632], [3.216114, 6.900878, 2.857988], [1.032715, 3.854049, 3.357378], [3.148114, 2.356027, 3.565598], [1.12751, 6.399017, 4.262327], [3.155241, 4.699715, 4.59926], [1.872853, 6.044205, 14.654808], [4.101242, 4.365429, 14.296767], [1.894266, 1.213063, 13.580793], [4.011867, 6.883441, 13.367929], [1.94337, 3.836726, 12.881843], [4.037288, 2.352519, 12.533012], [1.917519, 6.358152, 11.92474], [4.047582, 4.857913, 11.658506], [1.896506, 1.807756, 11.042873], [4.03573, 0.26171, 10.76952], [1.914593, 4.343514, 10.159472], [4.033868, 2.815188, 9.862594], [1.912203, 6.898728, 9.260064], [4.051827, 5.35253, 8.989479], [1.901075, 2.296042, 8.366501], [4.030541, 0.793915, 8.105377], [1.913979, 4.814112, 7.49572], [4.007371, 3.320198, 7.151362], [1.930436, 0.270734, 6.652599], [4.075052, 5.929514, 6.447469], [1.838689, 2.818569, 5.749167], [4.068248, 1.120851, 5.414473], [7.054281, 2.481227, 15.38807], [9.068585, 0.77863, 15.733297], [7.060308, 4.813808, 16.420023], [9.187222, 3.346189, 16.612771], [6.979813, 0.271166, 17.111234], [9.170034, 5.925217, 17.420691], [7.012755, 2.798129, 18.059103], [9.143314, 1.296127, 18.324214], [7.031913, 5.397852, 18.937623], [9.154248, 3.84453, 19.212801], [7.016042, 0.775, 19.818387], [7.451783, 6.40243, 0.150503], [5.312297, 3.331026, 0.755919], [7.432737, 1.784835, 1.026724], [5.324056, 5.879626, 1.644556], [7.454337, 4.375098, 1.906504], [5.313021, 1.241335, 2.521866], [7.481543, 6.900895, 2.859089], [5.294047, 3.852013, 3.359664], [7.413074, 2.356691, 3.565974], [5.386934, 6.397723, 4.262048], [7.418083, 4.700449, 4.599343], [6.133148, 6.058016, 14.597902], [8.368411, 4.362137, 14.254868], [6.136337, 1.230103, 13.553864], [8.289019, 6.888687, 13.365741], [6.195596, 3.845043, 12.874232], [8.300204, 2.34646, 12.538501], [6.180862, 6.363884, 11.914559], [8.311331, 4.856332, 11.651974], [6.157961, 1.81067, 11.031607], [8.301569, 0.26022, 10.767578], [6.174423, 4.34357, 10.158301], [8.29811, 2.814744, 9.863025], [6.172818, 6.899671, 9.256837], [8.313826, 5.352789, 8.987103], [6.162614, 2.296501, 8.364552], [8.293665, 0.793363, 8.105635], [6.174761, 4.813912, 7.493796], [8.269452, 3.320126, 7.151813], [6.192283, 0.27085, 6.652287], [8.337237, 5.929044, 6.447849], [6.10097, 2.818392, 5.748554], [8.329946, 1.120325, 5.414996]]}, "relaxed_by_dft_angstrom": {"symbols": ["Ru", "Ru", "Ni", "Ru", "Ru", "Ru", "Ru", "Ru", "Ru", "Ru", "Ru", "Ru", "Ru", "Ru", "Ru", "Ru", "Ru", "Ru", "Ru", "Ru", "Ru", "Ru", "Ru", "Ru", "Ru", "Ru", "Ru", "Ru", "Ru", "Ru", "Ru", "Ru", "Ru", "Ru", "Ru", "Ru", "Ru", "Ru", "Ru", "Ru", "Ru", "Ru", "Ru", "Ru", "Ru", "Ru", "Ru", "Ru", "Ru", "Ru", "Ru", "Ru", "Ru", "Ru", "Ru", "Ru", "Ru", "Ru", "Ru", "Ru", "Ru", "Ru", "Ru", "Ru", "Ru", "Ru", "Ru", "Ru", "Ru", "Ru", "Ru", "Ru", "Ru", "Ru", "Ru", "Ru", "Ru", "Ru", "Ru", "Ru", "Ru", "Ru", "Ru", "Ru", "Ru", "Ru", "Ru", "Ru"], "cell": [[8.5232, 0.0, 0.0], [0.0, 7.153318, 0.0], [1.70464, 0.0, 19.963102]], "positions": [[2.758733, 2.547065, 15.385072], [4.808222, 0.805268, 15.714469], [2.804345, 4.81296, 16.500638], [4.893256, 3.352373, 16.612769], [2.725173, 0.25672, 17.104924], [4.891531, 5.925322, 17.41448], [2.753382, 2.79397, 18.062123], [4.879625, 1.29454, 18.322351], [2.770401, 5.393084, 18.945954], [4.890065, 3.844953, 19.212805], [2.753547, 0.786131, 19.810066], [3.187951, 6.403518, 0.147356], [1.053932, 3.331722, 0.756216], [3.174222, 1.785342, 1.026414], [1.062894, 5.874546, 1.630421], [3.195625, 4.37636, 1.905157], [1.0509, 1.241734, 2.514931], [3.216273, 6.899446, 2.857731], [1.035184, 3.855095, 3.357914], [3.151143, 2.356784, 3.565537], [1.127102, 6.402915, 4.259913], [3.158493, 4.700356, 4.596482], [1.886772, 6.04331, 14.64991], [4.101441, 4.358635, 14.296642], [1.896593, 1.212161, 13.586185], [4.010566, 6.875194, 13.370134], [1.944241, 3.839943, 12.877139], [4.040197, 2.350585, 12.524128], [1.915627, 6.357042, 11.917563], [4.049151, 4.855491, 11.654044], [1.893499, 1.805141, 11.044658], [4.038365, 0.259645, 10.768792], [1.915301, 4.343417, 10.161016], [4.032721, 2.8121, 9.86026], [1.912182, 6.898439, 9.26039], [4.052589, 5.350511, 8.990482], [1.899917, 2.29224, 8.366479], [4.030096, 0.790634, 8.105597], [1.912589, 4.811551, 7.496821], [4.006943, 3.317961, 7.150564], [1.92854, 0.268537, 6.653226], [4.077408, 5.926981, 6.448701], [1.838018, 2.820177, 5.74971], [4.062767, 1.119355, 5.417482], [7.055442, 2.479131, 15.384236], [9.075327, 0.774339, 15.736206], [7.064134, 4.819916, 16.420323], [9.184525, 3.352364, 16.613316], [6.979407, 0.273527, 17.1101], [9.165087, 5.925646, 17.431172], [7.008999, 2.800416, 18.053108], [9.14363, 1.298858, 18.321992], [7.03422, 5.399185, 18.939933], [9.153258, 3.841288, 19.217194], [7.014612, 0.777838, 19.815898], [7.452798, 6.405261, 0.1531], [5.312822, 3.33159, 0.753674], [7.432377, 1.786962, 1.025786], [5.324303, 5.880022, 1.643904], [7.454092, 4.37705, 1.905854], [5.313602, 1.242652, 2.520066], [7.480814, 6.899094, 2.859011], [5.295948, 3.852927, 3.360107], [7.413306, 2.356468, 3.565701], [5.386354, 6.400835, 4.260375], [7.421526, 4.699759, 4.595937], [6.136759, 6.055457, 14.592628], [8.377105, 4.364806, 14.253231], [6.128585, 1.229875, 13.549661], [8.292817, 6.887508, 13.365371], [6.193738, 3.847485, 12.881098], [8.302672, 2.347918, 12.541898], [6.180118, 6.362666, 11.912605], [8.311439, 4.857628, 11.651115], [6.157589, 1.80937, 11.030783], [8.303084, 0.258376, 10.76721], [6.176474, 4.341467, 10.157196], [8.296844, 2.811476, 9.860941], [6.172429, 6.898508, 9.257539], [8.314085, 5.352928, 8.987773], [6.162055, 2.294884, 8.364178], [8.29244, 0.791014, 8.105449], [6.174145, 4.811651, 7.496896], [8.269366, 3.318923, 7.153131], [6.189276, 0.270045, 6.652384], [8.337592, 5.92723, 6.447895], [6.100761, 2.820041, 5.748884], [8.325432, 1.119711, 5.417123]]}}, {"cell": "Σ7(21-30) tilt boundary with one Ni", "site": "in place of one Ru, 0.1 Å from site 2, 10 neighbours at 2.54–2.78 Å and the next at 3.68", "energy_from_the_grain_eV": -0.434, "k_mesh": [4, 5, 2], "energy_eV": -518321.83972023515, "stress_GPa": [[-1.29, 0.0536, -0.3804], [0.0536, -0.7509, -0.1787], [-0.3804, -0.1787, 1.0069]], "total_site_moment_bohr_magnetons": 0.0, "start_made_by": "relaxation in the learned potential PET-OMat", "start_angstrom": {"symbols": ["Ru", "Ru", "Ru", "Ru", "Ru", "Ru", "Ru", "Ru", "Ru", "Ru", "Ru", "Ru", "Ru", "Ru", "Ru", "Ru", "Ru", "Ru", "Ru", "Ru", "Ru", "Ru", "Ru", "Ru", "Ru", "Ru", "Ru", "Ru", "Ru", "Ru", "Ru", "Ru", "Ru", "Ru", "Ru", "Ru", "Ru", "Ru", "Ru", "Ru", "Ru", "Ru", "Ni", "Ru", "Ru", "Ru", "Ru", "Ru", "Ru", "Ru", "Ru", "Ru", "Ru", "Ru", "Ru", "Ru", "Ru", "Ru", "Ru", "Ru", "Ru", "Ru", "Ru", "Ru", "Ru", "Ru", "Ru", "Ru", "Ru", "Ru", "Ru", "Ru", "Ru", "Ru", "Ru", "Ru", "Ru", "Ru", "Ru", "Ru", "Ru", "Ru", "Ru", "Ru", "Ru", "Ru", "Ru", "Ru"], "cell": [[8.5232, 0.0, 0.0], [0.0, 7.153318, 0.0], [1.70464, 0.0, 19.963102]], "positions": [[2.784298, 2.470475, 15.397444], [4.814112, 0.770267, 15.728506], [2.78528, 4.807696, 16.429022], [4.9046, 3.313346, 16.637345], [2.717921, 0.263993, 17.127843], [4.88368, 5.923387, 17.472573], [2.74027, 2.788138, 18.087365], [4.869427, 1.284018, 18.347176], [2.758079, 5.381548, 18.966722], [4.878421, 3.83601, 19.238388], [2.742078, 0.76491, 19.840055], [3.173649, 6.386882, 0.178513], [1.036085, 3.31915, 0.783797], [3.158004, 1.773108, 1.057649], [1.044678, 5.859965, 1.674615], [3.177132, 4.360931, 1.936517], [1.034523, 1.229388, 2.542224], [3.201072, 6.88581, 2.88222], [1.013345, 3.834951, 3.38926], [3.118034, 2.350547, 3.612239], [1.111743, 6.391847, 4.274318], [3.120864, 4.703764, 4.630581], [1.889756, 6.055481, 14.579569], [4.114811, 4.352564, 14.253263], [1.879433, 1.244254, 13.546323], [4.026958, 6.902095, 13.342813], [1.951468, 3.853396, 12.848142], [4.045866, 2.360133, 12.501714], [1.930097, 6.37973, 11.891888], [4.062237, 4.874761, 11.636189], [1.911145, 1.825191, 10.998715], [4.051299, 0.273702, 10.740818], [1.928141, 4.358512, 10.13947], [4.050843, 2.830943, 9.839651], [1.928504, 6.901329, 9.227858], [4.074101, 5.361763, 8.974428], [1.920057, 2.30856, 8.342849], [4.052626, 0.809857, 8.086373], [1.932873, 4.84832, 7.465981], [4.0132, 3.337717, 7.119862], [1.94981, 0.281103, 6.642925], [4.094042, 5.929776, 6.452842], [1.86685, 2.792679, 5.772659], [4.078736, 1.123136, 5.393685], [7.045806, 2.470356, 15.397755], [9.076575, 0.770199, 15.727824], [7.046919, 4.807437, 16.428172], [9.166873, 3.313144, 16.636307], [6.979167, 0.26382, 17.127062], [9.145789, 5.923546, 17.471693], [7.000816, 2.788182, 18.085585], [9.131565, 1.284286, 18.345751], [7.019703, 5.382778, 18.964469], [9.140907, 3.836214, 19.235505], [6.999425, 0.7645, 19.839559], [7.438257, 6.389512, 0.175859], [5.296013, 3.31807, 0.780443], [7.41861, 1.771377, 1.0454], [5.306734, 5.866281, 1.665555], [7.434039, 4.363877, 1.930618], [5.29199, 1.230224, 2.540447], [7.45929, 6.895515, 2.880703], [5.267542, 3.840577, 3.381583], [7.386894, 2.350745, 3.572938], [5.361789, 6.378144, 4.270817], [7.394876, 4.697527, 4.610131], [6.150964, 6.05656, 14.581057], [8.377943, 4.351815, 14.252816], [6.142494, 1.244737, 13.546588], [8.289582, 6.90128, 13.342926], [6.213519, 3.85247, 12.851756], [8.310541, 2.360382, 12.499791], [6.191799, 6.379944, 11.893983], [8.322882, 4.875201, 11.63504], [6.172871, 1.820839, 11.010037], [8.314026, 0.273774, 10.740411], [6.191484, 4.356603, 10.143005], [8.313293, 2.832561, 9.836759], [6.189144, 6.914407, 9.234512], [8.327702, 5.366508, 8.970088], [6.183322, 2.316831, 8.34335], [8.308314, 0.812808, 8.08776], [6.19951, 4.821955, 7.472138], [8.299402, 3.33487, 7.107946], [6.213647, 0.286192, 6.629377], [8.343007, 5.954007, 6.440592], [6.101277, 2.819742, 5.749619], [8.362452, 1.158416, 5.419511]]}, "relaxed_by_dft_angstrom": {"symbols": ["Ru", "Ru", "Ru", "Ru", "Ru", "Ru", "Ru", "Ru", "Ru", "Ru", "Ru", "Ru", "Ru", "Ru", "Ru", "Ru", "Ru", "Ru", "Ru", "Ru", "Ru", "Ru", "Ru", "Ru", "Ru", "Ru", "Ru", "Ru", "Ru", "Ru", "Ru", "Ru", "Ru", "Ru", "Ru", "Ru", "Ru", "Ru", "Ru", "Ru", "Ru", "Ru", "Ni", "Ru", "Ru", "Ru", "Ru", "Ru", "Ru", "Ru", "Ru", "Ru", "Ru", "Ru", "Ru", "Ru", "Ru", "Ru", "Ru", "Ru", "Ru", "Ru", "Ru", "Ru", "Ru", "Ru", "Ru", "Ru", "Ru", "Ru", "Ru", "Ru", "Ru", "Ru", "Ru", "Ru", "Ru", "Ru", "Ru", "Ru", "Ru", "Ru", "Ru", "Ru", "Ru", "Ru", "Ru", "Ru"], "cell": [[8.5232, 0.0, 0.0], [0.0, 7.153318, 0.0], [1.70464, 0.0, 19.963102]], "positions": [[2.783213, 2.467969, 15.400839], [4.816086, 0.768568, 15.730601], [2.783766, 4.806494, 16.430552], [4.904235, 3.312772, 16.637176], [2.719685, 0.261921, 17.128307], [4.884157, 5.923435, 17.473118], [2.741979, 2.787885, 18.090808], [4.870765, 1.283386, 18.344439], [2.761443, 5.380995, 18.967643], [4.878779, 3.834944, 19.239034], [2.743431, 0.763146, 19.840884], [3.176931, 6.385808, 0.178811], [1.038039, 3.318693, 0.784096], [3.157784, 1.771669, 1.05606], [1.045156, 5.858336, 1.676798], [3.178212, 4.361916, 1.937031], [1.042212, 1.2274, 2.541531], [3.201906, 6.883748, 2.874592], [1.022375, 3.825779, 3.404456], [3.120871, 2.344206, 3.601334], [1.119602, 6.38647, 4.278371], [3.131387, 4.691712, 4.636941], [1.89281, 6.056899, 14.577835], [4.11352, 4.352548, 14.253467], [1.876036, 1.248432, 13.545451], [4.026779, 6.902517, 13.343361], [1.950112, 3.853968, 12.841733], [4.045735, 2.36273, 12.500805], [1.929322, 6.383179, 11.891853], [4.059756, 4.878768, 11.638664], [1.908764, 1.825768, 11.000041], [4.04924, 0.274034, 10.737946], [1.927478, 4.359128, 10.140429], [4.048473, 2.828944, 9.83912], [1.924974, 6.900282, 9.221675], [4.074827, 5.365286, 8.97422], [1.913543, 2.320915, 8.346632], [4.050217, 0.816702, 8.089912], [1.930081, 4.838131, 7.475371], [4.01002, 3.334841, 7.116895], [1.942673, 0.297296, 6.637326], [4.088633, 5.939325, 6.452893], [1.862654, 2.779442, 5.779038], [4.070279, 1.132784, 5.405917], [7.044399, 2.470062, 15.399403], [9.077305, 0.767475, 15.730346], [7.047073, 4.807835, 16.428801], [9.165976, 3.310757, 16.636643], [6.981719, 0.262536, 17.127928], [9.146115, 5.923257, 17.474214], [7.001819, 2.787527, 18.086884], [9.133392, 1.283435, 18.344703], [7.023179, 5.382531, 18.964559], [9.141043, 3.834394, 19.235929], [7.000979, 0.763981, 19.839199], [7.440994, 6.388224, 0.176138], [5.297778, 3.316946, 0.779615], [7.420522, 1.769978, 1.043952], [5.307985, 5.864231, 1.663974], [7.441924, 4.365109, 1.933782], [5.296246, 1.229712, 2.534722], [7.461584, 6.895383, 2.882024], [5.270408, 3.841943, 3.382903], [7.383599, 2.354393, 3.56751], [5.357133, 6.384973, 4.273386], [7.404311, 4.703281, 4.601442], [6.152544, 6.057429, 14.580047], [8.379899, 4.349548, 14.251382], [6.141571, 1.245627, 13.545409], [8.291095, 6.900129, 13.343309], [6.211803, 3.853632, 12.850366], [8.308188, 2.361886, 12.494938], [6.190657, 6.380506, 11.893613], [8.320866, 4.878232, 11.635786], [6.17055, 1.823778, 11.010617], [8.312265, 0.27335, 10.738606], [6.189812, 4.357639, 10.143165], [8.31282, 2.831999, 9.836609], [6.186481, 6.916919, 9.232074], [8.325585, 5.367193, 8.969757], [6.180882, 2.315321, 8.342229], [8.309148, 0.813757, 8.091084], [6.193582, 4.825616, 7.469308], [8.295293, 3.33571, 7.105945], [6.208407, 0.286963, 6.629853], [8.354139, 5.945576, 6.440713], [6.104881, 2.823492, 5.744037], [8.34501, 1.151913, 5.414714]]}}, {"cell": "Σ7(21-30) tilt boundary with one Ni", "site": "in place of one Ru, 0.2 Å from site 3, 9 neighbours at 2.39–2.74 Å and the next at 3.17", "energy_from_the_grain_eV": -0.19, "k_mesh": [4, 5, 2], "energy_eV": -518321.5971788259, "stress_GPa": [[-1.3173, 0.1728, 0.0692], [0.1728, -0.6212, 0.2018], [0.0692, 0.2018, 0.8833]], "total_site_moment_bohr_magnetons": 0.0, "start_made_by": "relaxation in the learned potential PET-OMat", "start_angstrom": {"symbols": ["Ru", "Ru", "Ru", "Ru", "Ru", "Ru", "Ru", "Ru", "Ru", "Ru", "Ru", "Ru", "Ru", "Ru", "Ru", "Ru", "Ru", "Ru", "Ru", "Ru", "Ru", "Ru", "Ru", "Ru", "Ru", "Ru", "Ru", "Ru", "Ru", "Ru", "Ru", "Ru", "Ru", "Ru", "Ru", "Ru", "Ru", "Ru", "Ru", "Ru", "Ru", "Ru", "Ru", "Ru", "Ru", "Ru", "Ru", "Ru", "Ru", "Ru", "Ru", "Ru", "Ru", "Ru", "Ru", "Ru", "Ru", "Ru", "Ru", "Ru", "Ru", "Ru", "Ru", "Ru", "Ru", "Ni", "Ru", "Ru", "Ru", "Ru", "Ru", "Ru", "Ru", "Ru", "Ru", "Ru", "Ru", "Ru", "Ru", "Ru", "Ru", "Ru", "Ru", "Ru", "Ru", "Ru", "Ru", "Ru"], "cell": [[8.5232, 0.0, 0.0], [0.0, 7.153318, 0.0], [1.70464, 0.0, 19.963102]], "positions": [[2.789884, 2.475654, 15.39632], [4.822283, 0.781057, 15.731053], [2.801409, 4.820326, 16.431302], [4.915767, 3.327339, 16.636346], [2.73003, 0.278784, 17.131354], [4.899153, 5.939197, 17.474258], [2.753297, 2.80632, 18.085846], [4.885495, 1.303513, 18.345365], [2.776773, 5.399506, 18.967002], [4.896287, 3.853174, 19.237643], [2.760729, 0.783814, 19.839744], [3.194219, 6.408966, 0.175195], [1.05853, 3.336669, 0.782834], [3.177432, 1.78859, 1.051708], [1.070771, 5.896746, 1.66363], [3.199201, 4.388638, 1.937107], [1.059367, 1.250777, 2.550565], [3.228994, 6.91177, 2.910204], [1.033442, 3.868281, 3.383695], [3.157498, 2.374417, 3.577962], [1.11035, 6.369347, 4.2675], [3.147084, 4.700768, 4.621065], [1.871202, 6.043051, 14.587518], [4.107155, 4.346897, 14.24889], [1.87179, 1.228576, 13.551767], [4.011795, 6.887595, 13.349077], [1.936344, 3.834913, 12.853085], [4.032342, 2.34381, 12.511005], [1.911522, 6.361486, 11.897447], [4.04342, 4.857118, 11.637926], [1.891162, 1.801677, 11.015845], [4.031865, 0.255343, 10.749048], [1.907291, 4.335826, 10.140372], [4.029917, 2.811009, 9.846336], [1.903879, 6.888345, 9.237599], [4.043436, 5.344664, 8.976283], [1.897679, 2.281568, 8.35074], [4.024538, 0.788432, 8.091812], [1.903806, 4.802082, 7.465483], [4.010244, 3.313597, 7.129817], [1.915794, 0.243969, 6.633565], [4.079706, 5.928359, 6.454671], [1.835735, 2.794486, 5.745991], [4.072198, 1.119092, 5.417562], [7.050707, 2.476245, 15.396334], [9.083371, 0.781195, 15.73064], [7.063545, 4.820289, 16.430856], [9.177215, 3.3274, 16.633346], [6.992322, 0.278781, 17.131406], [9.160812, 5.938734, 17.472301], [7.016989, 2.806741, 18.08643], [9.147378, 1.304711, 18.34897], [7.035923, 5.400775, 18.966824], [9.159272, 3.856698, 19.241929], [7.017478, 0.785029, 19.840096], [7.454833, 6.413497, 0.169247], [5.315064, 3.336861, 0.780605], [7.437424, 1.786937, 1.051878], [5.323528, 5.894977, 1.665463], [7.457321, 4.392034, 1.906037], [5.313171, 1.254933, 2.549161], [7.479888, 6.936908, 2.877124], [5.302016, 3.880808, 3.382328], [7.421267, 2.403653, 3.584598], [5.406191, 6.384513, 4.286513], [7.408214, 4.754993, 4.491852], [6.133228, 6.043688, 14.58795], [8.369045, 4.347016, 14.24774], [6.132832, 1.228832, 13.551298], [8.273537, 6.887355, 13.347605], [6.199574, 3.835349, 12.854714], [8.293516, 2.34261, 12.512422], [6.174833, 6.361448, 11.898059], [8.305599, 4.856445, 11.633788], [6.154665, 1.803982, 11.014138], [8.293912, 0.255212, 10.745961], [6.171247, 4.339407, 10.142199], [8.293652, 2.804524, 9.839279], [6.168894, 6.890718, 9.239796], [8.311383, 5.344996, 8.959544], [6.157073, 2.288354, 8.35382], [8.288621, 0.765831, 8.079904], [6.172106, 4.800419, 7.491672], [8.268865, 3.309142, 7.163821], [6.188399, 0.275973, 6.643615], [8.294407, 5.897489, 6.399201], [6.148448, 2.819246, 5.711629], [8.330325, 1.113062, 5.403989]]}, "relaxed_by_dft_angstrom": {"symbols": ["Ru", "Ru", "Ru", "Ru", "Ru", "Ru", "Ru", "Ru", "Ru", "Ru", "Ru", "Ru", "Ru", "Ru", "Ru", "Ru", "Ru", "Ru", "Ru", "Ru", "Ru", "Ru", "Ru", "Ru", "Ru", "Ru", "Ru", "Ru", "Ru", "Ru", "Ru", "Ru", "Ru", "Ru", "Ru", "Ru", "Ru", "Ru", "Ru", "Ru", "Ru", "Ru", "Ru", "Ru", "Ru", "Ru", "Ru", "Ru", "Ru", "Ru", "Ru", "Ru", "Ru", "Ru", "Ru", "Ru", "Ru", "Ru", "Ru", "Ru", "Ru", "Ru", "Ru", "Ru", "Ru", "Ni", "Ru", "Ru", "Ru", "Ru", "Ru", "Ru", "Ru", "Ru", "Ru", "Ru", "Ru", "Ru", "Ru", "Ru", "Ru", "Ru", "Ru", "Ru", "Ru", "Ru", "Ru", "Ru"], "cell": [[8.5232, 0.0, 0.0], [0.0, 7.153318, 0.0], [1.70464, 0.0, 19.963102]], "positions": [[2.786243, 2.476069, 15.398546], [4.823232, 0.779021, 15.731341], [2.804353, 4.821922, 16.432821], [4.914312, 3.326386, 16.634084], [2.731986, 0.279499, 17.134745], [4.899643, 5.939716, 17.475749], [2.755043, 2.807359, 18.08719], [4.887401, 1.304246, 18.343995], [2.780724, 5.400369, 18.967376], [4.900869, 3.851737, 19.238529], [2.764564, 0.784011, 19.840798], [3.199524, 6.406851, 0.174224], [1.063508, 3.337282, 0.77983], [3.181199, 1.788876, 1.051618], [1.075619, 5.896695, 1.662567], [3.201593, 4.388425, 1.929187], [1.064072, 1.24625, 2.555819], [3.234015, 6.909505, 2.912], [1.04391, 3.86563, 3.380313], [3.16605, 2.37143, 3.579389], [1.12341, 6.364486, 4.271405], [3.156638, 4.700228, 4.619543], [1.871713, 6.040802, 14.586165], [4.106017, 4.344985, 14.247272], [1.871611, 1.227129, 13.5521], [4.012087, 6.885204, 13.349504], [1.934138, 3.836875, 12.853114], [4.029731, 2.345344, 12.508751], [1.909505, 6.361444, 11.896806], [4.040779, 4.858578, 11.638361], [1.885252, 1.802153, 11.017042], [4.02916, 0.256788, 10.74956], [1.903532, 4.335158, 10.139342], [4.025662, 2.810452, 9.847377], [1.898392, 6.887155, 9.241236], [4.038093, 5.345, 8.978295], [1.891527, 2.283163, 8.351281], [4.017221, 0.789659, 8.093526], [1.893063, 4.798849, 7.459372], [4.006017, 3.317273, 7.135803], [1.907257, 0.238854, 6.635575], [4.076986, 5.924945, 6.459894], [1.840919, 2.786407, 5.743612], [4.05859, 1.119189, 5.429519], [7.049075, 2.476073, 15.396634], [9.084603, 0.779928, 15.730968], [7.064968, 4.82169, 16.432023], [9.176003, 3.326966, 16.631178], [6.993476, 0.279626, 17.133859], [9.161052, 5.939886, 17.471858], [7.018068, 2.806733, 18.086699], [9.149581, 1.305562, 18.34986], [7.039682, 5.400085, 18.966855], [9.161874, 3.857369, 19.240747], [7.020799, 0.784417, 19.837832], [7.459302, 6.413322, 0.168215], [5.321575, 3.335764, 0.781663], [7.44236, 1.790522, 1.051352], [5.330069, 5.892297, 1.664726], [7.462955, 4.392164, 1.904444], [5.322124, 1.251544, 2.545362], [7.4788, 6.928549, 2.881957], [5.307873, 3.883293, 3.390181], [7.422181, 2.409278, 3.586858], [5.412421, 6.387452, 4.290439], [7.435031, 4.756667, 4.467999], [6.135454, 6.042477, 14.586042], [8.368398, 4.346733, 14.245955], [6.128938, 1.228688, 13.55106], [8.274224, 6.887768, 13.346343], [6.199058, 3.836643, 12.857076], [8.291476, 2.343428, 12.514576], [6.173196, 6.363039, 11.898083], [8.301095, 4.857979, 11.63058], [6.150412, 1.805275, 11.015945], [8.291269, 0.255646, 10.74444], [6.16659, 4.340521, 10.140633], [8.290494, 2.806501, 9.836473], [6.161502, 6.890635, 9.240803], [8.308283, 5.346946, 8.95827], [6.153642, 2.286094, 8.352574], [8.285051, 0.769232, 8.077582], [6.165749, 4.800826, 7.509863], [8.265118, 3.303494, 7.15945], [6.182174, 0.277542, 6.645347], [8.277993, 5.898236, 6.387811], [6.136463, 2.842391, 5.709908], [8.323291, 1.112675, 5.400519]]}}, {"cell": "clean (11-22) twin boundary", "k_mesh": [5, 5, 2], "energy_eV": -471251.61963105586, "stress_GPa": [[1.8758, 0.0, -0.0], [0.0, 1.0378, 0.0626], [-0.0, 0.0626, -0.0302]], "total_site_moment_bohr_magnetons": 0.0, "start_made_by": "relaxation in the learned potential PET-OMat", "start_angstrom": {"symbols": ["Ru", "Ru", "Ru", "Ru", "Ru", "Ru", "Ru", "Ru", "Ru", "Ru", "Ru", "Ru", "Ru", "Ru", "Ru", "Ru", "Ru", "Ru", "Ru", "Ru", "Ru", "Ru", "Ru", "Ru", "Ru", "Ru", "Ru", "Ru", "Ru", "Ru", "Ru", "Ru", "Ru", "Ru", "Ru", "Ru", "Ru", "Ru", "Ru", "Ru", "Ru", "Ru", "Ru", "Ru", "Ru", "Ru", "Ru", "Ru", "Ru", "Ru", "Ru", "Ru", "Ru", "Ru", "Ru", "Ru", "Ru", "Ru", "Ru", "Ru", "Ru", "Ru", "Ru", "Ru", "Ru", "Ru", "Ru", "Ru", "Ru", "Ru", "Ru", "Ru", "Ru", "Ru", "Ru", "Ru", "Ru", "Ru", "Ru", "Ru"], "cell": [[4.682946, 5.046903, -0.0], [-4.682946, 5.046903, -0.0], [0.0, -1.429956, 23.09771]], "positions": [[1.936356, 5.600171, 18.012226], [-1.932537, 3.076719, 18.012226], [-0.398132, -0.16113, 19.093845], [0.40195, 2.362321, 19.093845], [1.94678, 4.169196, 20.263036], [-1.942961, 1.645745, 20.263036], [-0.384989, 3.447389, 21.38852], [0.388808, 0.923937, 21.38852], [-2.73082, 2.715819, 22.542495], [2.734638, 5.239271, 22.542495], [-0.389347, 8.474634, 0.574299], [0.393165, 5.951182, 0.574299], [1.956483, 2.696162, 1.728274], [-1.952665, 5.219613, 1.728274], [-0.394693, 7.021257, 2.853759], [-4.284434, 4.497806, 2.853759], [-2.739604, 6.30468, 4.02295], [2.743423, 3.781229, 4.02295], [-0.405117, 5.590282, 5.104569], [0.408935, 8.113734, 5.104569], [-0.401537, 6.307587, 16.762403], [0.405355, 3.784136, 16.762403], [1.936608, 5.595296, 15.511534], [2.750156, 3.071845, 15.511534], [-0.398147, 4.881123, 14.43096], [0.401965, 2.357672, 14.43096], [1.9464, 4.161735, 13.259635], [-1.942581, 1.638284, 13.259635], [-0.386938, 3.440941, 12.138965], [0.390757, 5.964393, 12.138965], [1.954535, 2.702609, 10.977829], [2.73223, 5.22606, 10.977829], [-0.395073, 1.981815, 9.85716], [0.398891, 4.505266, 9.85716], [1.943326, 6.30933, 8.685835], [2.743438, 3.785878, 8.685835], [-0.404865, 5.595157, 7.605261], [0.408683, 3.071705, 7.605261], [1.939936, 4.882866, 6.354392], [-1.936118, 7.406317, 6.354392], [-2.74659, 5.600171, 18.012226], [2.750408, 3.076719, 18.012226], [-0.398132, 4.885773, 19.093845], [0.40195, 7.409224, 19.093845], [-2.736166, 4.169196, 20.263036], [-1.942961, 6.692647, 20.263036], [4.297956, 3.447389, 21.38852], [0.388808, 5.97084, 21.38852], [1.952126, 2.715819, 22.542495], [-1.948308, 5.239271, 22.542495], [-0.389347, 3.427731, 0.574299], [0.393165, 0.904279, 0.574299], [1.956483, 7.743064, 1.728274], [2.730281, 5.219613, 1.728274], [-0.394693, 1.974354, 2.853759], [0.398511, 4.497806, 2.853759], [1.943341, 6.30468, 4.02295], [-1.939523, 3.781229, 4.02295], [-0.405117, 0.54338, 5.104569], [0.408935, 3.066831, 5.104569], [-0.401537, 1.260684, 16.762403], [-4.277591, 3.784136, 16.762403], [-2.746338, 5.595296, 15.511534], [-1.93279, 3.071845, 15.511534], [-0.398147, -0.16578, 14.43096], [0.401965, 7.404574, 14.43096], [-2.736546, 4.161735, 13.259635], [-1.942581, 6.685187, 13.259635], [-0.386938, 8.487844, 12.138965], [0.390757, 0.91749, 12.138965], [-2.728411, 2.702609, 10.977829], [-1.950716, 5.22606, 10.977829], [-0.395073, 7.028718, 9.85716], [-4.284054, 4.505266, 9.85716], [-2.73962, 6.30933, 8.685835], [-1.939508, 3.785878, 8.685835], [-0.404865, 0.548254, 7.605261], [0.408683, 8.118608, 7.605261], [-2.743009, 4.882866, 6.354392], [-1.936118, 2.359414, 6.354392]]}, "relaxed_by_dft_angstrom": {"symbols": ["Ru", "Ru", "Ru", "Ru", "Ru", "Ru", "Ru", "Ru", "Ru", "Ru", "Ru", "Ru", "Ru", "Ru", "Ru", "Ru", "Ru", "Ru", "Ru", "Ru", "Ru", "Ru", "Ru", "Ru", "Ru", "Ru", "Ru", "Ru", "Ru", "Ru", "Ru", "Ru", "Ru", "Ru", "Ru", "Ru", "Ru", "Ru", "Ru", "Ru", "Ru", "Ru", "Ru", "Ru", "Ru", "Ru", "Ru", "Ru", "Ru", "Ru", "Ru", "Ru", "Ru", "Ru", "Ru", "Ru", "Ru", "Ru", "Ru", "Ru", "Ru", "Ru", "Ru", "Ru", "Ru", "Ru", "Ru", "Ru", "Ru", "Ru", "Ru", "Ru", "Ru", "Ru", "Ru", "Ru", "Ru", "Ru", "Ru", "Ru"], "cell": [[4.682946, 5.046903, 0.0], [-4.682946, 5.046903, 0.0], [0.0, -1.429956, 23.09771]], "positions": [[1.939258, 5.599033, 18.01309], [-1.93544, 3.075581, 18.01309], [-0.406529, -0.155664, 19.085657], [0.410347, 2.367787, 19.085657], [1.948109, 4.169616, 20.267463], [-1.94429, 1.646165, 20.267463], [-0.388038, 3.449269, 21.385978], [0.391856, 0.925818, 21.385978], [-2.73107, 2.711311, 22.546359], [2.734889, 5.234763, 22.546359], [-0.389597, 8.479142, 0.570435], [0.393416, 5.95569, 0.570435], [1.953435, 2.694281, 1.730817], [-1.949617, 5.217732, 1.730817], [-0.393364, 7.020837, 2.849332], [-4.285763, 4.497385, 2.849332], [-2.748002, 6.299214, 4.031138], [2.75182, 3.775763, 4.031138], [-0.402215, 5.59142, 5.103704], [0.406033, 8.114872, 5.103704], [-0.407131, 6.328487, 16.761617], [0.41095, 3.805036, 16.761617], [1.941139, 5.592477, 15.512982], [2.745625, 3.069026, 15.512982], [-0.407214, 4.881771, 14.439165], [0.411032, 2.35832, 14.439165], [1.949992, 4.158378, 13.253565], [-1.946174, 1.634926, 13.253565], [-0.389799, 3.446224, 12.144681], [0.393618, 5.969675, 12.144681], [1.951674, 2.697327, 10.972114], [2.735091, 5.220778, 10.972114], [-0.391481, 1.985172, 9.86323], [0.395299, 4.508624, 9.86323], [1.934259, 6.308682, 8.67763], [2.752505, 3.78523, 8.67763], [-0.400334, 5.597976, 7.603812], [0.404152, 3.074524, 7.603812], [1.934342, 4.861966, 6.355178], [-1.930523, 7.385417, 6.355178], [-2.743688, 5.599033, 18.01309], [2.747506, 3.075581, 18.01309], [-0.406529, 4.891239, 19.085657], [0.410347, 7.41469, 19.085657], [-2.734837, 4.169616, 20.267463], [-1.94429, 6.693068, 20.267463], [4.294908, 3.449269, 21.385978], [0.391856, 5.972721, 21.385978], [1.951876, 2.711311, 22.546359], [-1.948057, 5.234763, 22.546359], [-0.389597, 3.432239, 0.570435], [0.393416, 0.908787, 0.570435], [1.953435, 7.741184, 1.730817], [2.733329, 5.217732, 1.730817], [-0.393364, 1.973934, 2.849332], [0.397183, 4.497385, 2.849332], [1.934944, 6.299214, 4.031138], [-1.931126, 3.775763, 4.031138], [-0.402215, 0.544517, 5.103704], [0.406033, 3.067969, 5.103704], [-0.407131, 1.281584, 16.761617], [-4.271996, 3.805036, 16.761617], [-2.741807, 5.592477, 15.512982], [-1.937321, 3.069026, 15.512982], [-0.407214, -0.165132, 14.439165], [0.411032, 7.405223, 14.439165], [-2.732954, 4.158378, 13.253565], [-1.946174, 6.681829, 13.253565], [-0.389799, 8.493127, 12.144681], [0.393618, 0.922772, 12.144681], [-2.731272, 2.697327, 10.972114], [-1.947855, 5.220778, 10.972114], [-0.391481, 7.032075, 9.86323], [-4.287647, 4.508624, 9.86323], [-2.748687, 6.308682, 8.67763], [-1.930441, 3.78523, 8.67763], [-0.400334, 0.551073, 7.603812], [0.404152, 8.121427, 7.603812], [-2.748604, 4.861966, 6.355178], [-1.930523, 2.338514, 6.355178]]}}, {"cell": "(11-22) twin boundary with one Ni", "site": "in place of one Ru, 0.0 Å from site 1, with like sites only 2.50 Å apart, 11 neighbours at 2.50–2.76 Å and the next at 3.66", "energy_from_the_grain_eV": -0.203, "k_mesh": [5, 5, 2], "energy_eV": -471205.8767324056, "stress_GPa": [[2.616, -0.0523, 0.1308], [-0.0523, 1.8528, 0.1014], [0.1308, 0.1014, 0.7787]], "total_site_moment_bohr_magnetons": 0.0, "start_made_by": "relaxation in the learned potential PET-OMat", "start_angstrom": {"symbols": ["Ru", "Ru", "Ru", "Ru", "Ru", "Ru", "Ru", "Ru", "Ru", "Ru", "Ru", "Ru", "Ru", "Ru", "Ru", "Ru", "Ru", "Ru", "Ru", "Ru", "Ru", "Ru", "Ru", "Ru", "Ru", "Ru", "Ru", "Ru", "Ru", "Ru", "Ru", "Ru", "Ru", "Ru", "Ru", "Ru", "Ru", "Ru", "Ru", "Ru", "Ru", "Ru", "Ru", "Ru", "Ru", "Ru", "Ru", "Ru", "Ru", "Ru", "Ru", "Ru", "Ru", "Ru", "Ru", "Ru", "Ru", "Ru", "Ru", "Ru", "Ru", "Ru", "Ru", "Ru", "Ru", "Ru", "Ru", "Ru", "Ru", "Ru", "Ru", "Ru", "Ru", "Ru", "Ru", "Ru", "Ni", "Ru", "Ru", "Ru"], "cell": [[4.682946, 5.046903, 0.0], [-4.682946, 5.046903, 0.0], [0.0, -1.429956, 23.09771]], "positions": [[1.942498, 5.601199, 18.016779], [-1.930866, 3.07806, 18.01606], [-0.402405, -0.152962, 19.091445], [0.414472, 2.369919, 19.089999], [1.953164, 4.171864, 20.27372], [-1.939524, 1.648708, 20.273588], [-0.382437, 3.451561, 21.393728], [0.397417, 0.928062, 21.394436], [-2.724406, 2.713976, 22.556901], [2.741095, 5.237293, 22.555629], [-0.381929, 8.48179, 0.582817], [0.400358, 5.958126, 0.580126], [1.963837, 2.696108, 1.74316], [-1.94159, 5.219147, 1.743064], [-0.383099, 7.021815, 2.862438], [-4.280368, 4.502272, 2.872046], [-2.735868, 6.301651, 4.043181], [2.766464, 3.782906, 4.047098], [-0.391292, 5.590169, 5.113028], [0.418994, 8.111775, 5.114833], [-0.404893, 6.330398, 16.762058], [0.413854, 3.805992, 16.763027], [1.942069, 5.594161, 15.513485], [2.746421, 3.071706, 15.51326], [-0.407217, 4.88509, 14.439115], [0.410471, 2.36008, 14.435694], [1.949762, 4.161024, 13.249078], [-1.948095, 1.635313, 13.252255], [-0.389965, 3.441582, 12.131128], [0.391004, 5.968952, 12.138658], [1.950765, 2.701631, 10.967852], [2.731608, 5.227092, 10.965729], [-0.400236, 1.987787, 9.869243], [0.394795, 4.503194, 9.853709], [1.931919, 6.31949, 8.674654], [2.762694, 3.782312, 8.675946], [-0.392223, 5.592283, 7.606361], [0.388184, 3.044962, 7.592465], [1.94904, 4.856503, 6.36075], [-1.92234, 7.378682, 6.368411], [-2.740647, 5.6011, 18.016447], [2.752198, 3.07808, 18.015955], [-0.402339, 4.893851, 19.091602], [0.414367, 7.416854, 19.089882], [-2.729835, 4.171762, 20.273554], [-1.939267, 6.695501, 20.273337], [4.300481, 3.45168, 21.394628], [0.397295, 5.975456, 21.394515], [1.958762, 2.713628, 22.555875], [-1.941538, 5.237543, 22.555037], [-0.383018, 3.434002, 0.580696], [0.39995, 0.911924, 0.583761], [1.960892, 7.746618, 1.744676], [2.741034, 5.220131, 1.743008], [-0.384368, 1.968052, 2.873427], [0.406324, 4.497127, 2.856984], [1.946624, 6.29821, 4.044411], [-1.924107, 3.776089, 4.039612], [-0.381043, 0.548115, 5.14647], [0.41676, 3.07501, 5.112892], [-0.405077, 1.283188, 16.763167], [-4.269341, 3.806458, 16.762997], [-2.740739, 5.595234, 15.51292], [-1.935736, 3.071657, 15.512963], [-0.406936, -0.163126, 14.436208], [0.411947, 7.406516, 14.437129], [-2.731342, 4.160975, 13.251425], [-1.945414, 6.685933, 13.249611], [-0.390247, 8.497259, 12.136435], [0.395406, 0.922014, 12.144947], [-2.734877, 2.704858, 10.969054], [-1.948475, 5.223752, 10.972635], [-0.391659, 7.024545, 9.84815], [-4.303406, 4.508287, 9.845206], [-2.742032, 6.316041, 8.682371], [-1.933261, 3.791246, 8.676801], [-0.401341, 0.571571, 7.64249], [0.38825, 8.146297, 7.611225], [-2.754158, 4.871558, 6.358947], [-1.915323, 2.32748, 6.365154]]}, "relaxed_by_dft_angstrom": {"symbols": ["Ru", "Ru", "Ru", "Ru", "Ru", "Ru", "Ru", "Ru", "Ru", "Ru", "Ru", "Ru", "Ru", "Ru", "Ru", "Ru", "Ru", "Ru", "Ru", "Ru", "Ru", "Ru", "Ru", "Ru", "Ru", "Ru", "Ru", "Ru", "Ru", "Ru", "Ru", "Ru", "Ru", "Ru", "Ru", "Ru", "Ru", "Ru", "Ru", "Ru", "Ru", "Ru", "Ru", "Ru", "Ru", "Ru", "Ru", "Ru", "Ru", "Ru", "Ru", "Ru", "Ru", "Ru", "Ru", "Ru", "Ru", "Ru", "Ru", "Ru", "Ru", "Ru", "Ru", "Ru", "Ru", "Ru", "Ru", "Ru", "Ru", "Ru", "Ru", "Ru", "Ru", "Ru", "Ru", "Ru", "Ni", "Ru", "Ru", "Ru"], "cell": [[4.682946, 5.046903, 0.0], [-4.682946, 5.046903, 0.0], [0.0, -1.429956, 23.09771]], "positions": [[1.944285, 5.600836, 18.014912], [-1.93098, 3.078422, 18.017005], [-0.402576, -0.15421, 19.090507], [0.41519, 2.369607, 19.09134], [1.954842, 4.170911, 20.273932], [-1.940556, 1.647248, 20.273212], [-0.381644, 3.451072, 21.393521], [0.398366, 0.927763, 21.393682], [-2.724535, 2.713837, 22.556849], [2.741282, 5.236921, 22.556362], [-0.379503, 8.481051, 0.582152], [0.400228, 5.95651, 0.580042], [1.964319, 2.69531, 1.741785], [-1.940079, 5.219669, 1.741494], [-0.385338, 7.021434, 2.862799], [-4.28032, 4.501192, 2.873653], [-2.732083, 6.306291, 4.041606], [2.769973, 3.784795, 4.045299], [-0.390176, 5.58771, 5.115714], [0.418778, 8.114852, 5.115374], [-0.404624, 6.329214, 16.761717], [0.412773, 3.806935, 16.764144], [1.941534, 5.59432, 15.512543], [2.74562, 3.071154, 15.51274], [-0.406504, 4.881661, 14.442748], [0.410307, 2.35884, 14.435327], [1.949014, 4.160238, 13.250396], [-1.949753, 1.633486, 13.253288], [-0.390887, 3.440902, 12.123051], [0.388564, 5.966952, 12.135974], [1.949969, 2.700728, 10.970354], [2.73119, 5.231623, 10.969334], [-0.401112, 1.986141, 9.861414], [0.39442, 4.501447, 9.851696], [1.93668, 6.316772, 8.676028], [2.764089, 3.777604, 8.682523], [-0.390254, 5.590509, 7.601756], [0.383745, 3.046905, 7.587958], [1.958948, 4.864471, 6.367445], [-1.925186, 7.38606, 6.36729], [-2.740001, 5.599666, 18.015322], [2.75123, 3.077031, 18.015193], [-0.401771, 4.892891, 19.092303], [0.415198, 7.416486, 19.090067], [-2.728292, 4.171904, 20.274513], [-1.93995, 6.694238, 20.273664], [4.301471, 3.450872, 21.393867], [0.398083, 5.975062, 21.395408], [1.958791, 2.713364, 22.555851], [-1.940627, 5.237368, 22.554985], [-0.384082, 3.43222, 0.578275], [0.399704, 0.912334, 0.58522], [1.963455, 7.748121, 1.74731], [2.741871, 5.216752, 1.741613], [-0.383169, 1.968189, 2.876179], [0.407235, 4.498785, 2.856769], [1.942732, 6.300963, 4.042838], [-1.920935, 3.778135, 4.042473], [-0.381514, 0.548338, 5.143575], [0.419729, 3.077944, 5.111188], [-0.403108, 1.283296, 16.764562], [-4.271057, 3.805401, 16.764118], [-2.741801, 5.594423, 15.512288], [-1.936747, 3.071496, 15.513811], [-0.408159, -0.160651, 14.432097], [0.41176, 7.408051, 14.436443], [-2.733068, 4.160148, 13.251979], [-1.946631, 6.688196, 13.250115], [-0.390922, 8.495755, 12.13817], [0.39711, 0.921298, 12.142636], [-2.735679, 2.701574, 10.97657], [-1.949882, 5.224198, 10.973697], [-0.394219, 7.025779, 9.842859], [-4.306292, 4.507298, 9.841055], [-2.741869, 6.321356, 8.687116], [-1.938644, 3.798459, 8.676024], [-0.407009, 0.567465, 7.642567], [0.389732, 8.143088, 7.615644], [-2.761244, 4.871693, 6.358721], [-1.91254, 2.327982, 6.367509]]}}, {"cell": "(11-22) twin boundary with one Ni", "site": "in place of one Ru, 0.0 Å from site 4, with like sites only 2.63 Å apart, 12 neighbours at 2.61–2.75 Å and the next at 3.72", "energy_from_the_grain_eV": -0.12, "k_mesh": [5, 5, 2], "energy_eV": -471205.7942143965, "stress_GPa": [[2.6124, -0.0094, 0.0157], [-0.0094, 1.8141, 0.0431], [0.0157, 0.0431, 0.741]], "total_site_moment_bohr_magnetons": 0.0, "start_made_by": "relaxation in the learned potential PET-OMat", "start_angstrom": {"symbols": ["Ru", "Ru", "Ru", "Ru", "Ru", "Ru", "Ru", "Ru", "Ru", "Ru", "Ru", "Ru", "Ru", "Ru", "Ru", "Ru", "Ru", "Ru", "Ru", "Ru", "Ru", "Ru", "Ru", "Ru", "Ru", "Ru", "Ru", "Ru", "Ru", "Ru", "Ru", "Ru", "Ru", "Ru", "Ru", "Ru", "Ru", "Ru", "Ru", "Ru", "Ru", "Ru", "Ru", "Ru", "Ru", "Ru", "Ru", "Ru", "Ru", "Ru", "Ru", "Ru", "Ru", "Ru", "Ru", "Ru", "Ru", "Ru", "Ru", "Ru", "Ru", "Ru", "Ru", "Ru", "Ru", "Ru", "Ru", "Ru", "Ru", "Ru", "Ru", "Ru", "Ru", "Ni", "Ru", "Ru", "Ru", "Ru", "Ru", "Ru"], "cell": [[4.682946, 5.046903, 0.0], [-4.682946, 5.046903, 0.0], [0.0, -1.429956, 23.09771]], "positions": [[1.942117, 5.600101, 18.013765], [-1.930773, 3.075908, 18.01211], [-0.403491, -0.154711, 19.088226], [0.413308, 2.367931, 19.08714], [1.95156, 4.169629, 20.271324], [-1.941003, 1.646095, 20.270633], [-0.384726, 3.448766, 21.391398], [0.394993, 0.92532, 21.391508], [-2.727124, 2.710568, 22.553202], [2.738088, 5.233842, 22.553173], [-0.385775, 8.478063, 0.579878], [0.396752, 5.954411, 0.579116], [1.958033, 2.692704, 1.74081], [-1.946478, 5.216049, 1.740654], [-0.388514, 7.01826, 2.863079], [-4.282676, 4.494707, 2.865914], [-2.743209, 6.298486, 4.042928], [2.756313, 3.774428, 4.044493], [-0.397783, 5.586722, 5.114786], [0.411667, 8.108249, 5.130793], [-0.404587, 6.330032, 16.760003], [0.413598, 3.806977, 16.762431], [1.941676, 5.599911, 15.508755], [2.746519, 3.074682, 15.512182], [-0.40236, 4.882548, 14.433062], [0.4135, 2.352868, 14.423804], [1.952393, 4.16353, 13.253099], [-1.943688, 1.642549, 13.248776], [-0.388059, 3.448934, 12.140714], [0.397026, 5.966088, 12.131409], [1.954774, 2.705218, 10.970872], [2.740753, 5.228142, 10.97173], [-0.377884, 1.98798, 9.856471], [0.393933, 4.51547, 9.866705], [1.93775, 6.313054, 8.68587], [2.753575, 3.789226, 8.688823], [-0.390866, 5.617284, 7.611725], [0.407413, 3.090859, 7.622838], [1.934298, 4.862367, 6.359872], [-1.92912, 7.383059, 6.365536], [-2.741305, 5.599432, 18.014408], [2.750451, 3.076643, 18.013483], [-0.403047, 4.892284, 19.087999], [0.413479, 7.415202, 19.087209], [-2.731158, 4.169036, 20.27075], [-1.940937, 6.692822, 20.27101], [4.298109, 3.448758, 21.391384], [0.394919, 5.972496, 21.39147], [1.955499, 2.710525, 22.553155], [-1.944572, 5.2341, 22.553002], [-0.385711, 3.430541, 0.579497], [0.397304, 0.907256, 0.578867], [1.956581, 7.739947, 1.740761], [2.73678, 5.216526, 1.740157], [-0.389955, 1.970396, 2.860757], [0.401609, 4.49362, 2.860082], [1.939895, 6.297527, 4.043723], [-1.928541, 3.77316, 4.041822], [-0.397921, 0.540958, 5.125932], [0.408031, 3.064036, 5.117597], [-0.404138, 1.282993, 16.75679], [-4.26849, 3.805889, 16.758178], [-2.737445, 5.595152, 15.51186], [-1.934805, 3.073462, 15.508765], [-0.407133, -0.163254, 14.435628], [0.412234, 7.410191, 14.431815], [-2.730734, 4.168071, 13.247517], [-1.941791, 6.689473, 13.252493], [-0.378449, 8.487472, 12.132463], [0.39852, 0.92751, 12.138771], [-2.746154, 2.704916, 10.969878], [-1.944487, 5.23, 10.971522], [-0.380425, 7.045917, 9.87494], [-4.278793, 4.522959, 9.88642], [-2.760522, 6.311447, 8.680322], [-1.91511, 3.788449, 8.679811], [-0.385577, 0.545364, 7.633042], [0.40994, 8.157605, 7.63007], [-2.739236, 4.858782, 6.364855], [-1.921933, 2.330173, 6.365748]]}, "relaxed_by_dft_angstrom": {"symbols": ["Ru", "Ru", "Ru", "Ru", "Ru", "Ru", "Ru", "Ru", "Ru", "Ru", "Ru", "Ru", "Ru", "Ru", "Ru", "Ru", "Ru", "Ru", "Ru", "Ru", "Ru", "Ru", "Ru", "Ru", "Ru", "Ru", "Ru", "Ru", "Ru", "Ru", "Ru", "Ru", "Ru", "Ru", "Ru", "Ru", "Ru", "Ru", "Ru", "Ru", "Ru", "Ru", "Ru", "Ru", "Ru", "Ru", "Ru", "Ru", "Ru", "Ru", "Ru", "Ru", "Ru", "Ru", "Ru", "Ru", "Ru", "Ru", "Ru", "Ru", "Ru", "Ru", "Ru", "Ru", "Ru", "Ru", "Ru", "Ru", "Ru", "Ru", "Ru", "Ru", "Ru", "Ni", "Ru", "Ru", "Ru", "Ru", "Ru", "Ru"], "cell": [[4.682946, 5.046903, 0.0], [-4.682946, 5.046903, 0.0], [0.0, -1.429956, 23.09771]], "positions": [[1.943156, 5.601086, 18.013288], [-1.928899, 3.076077, 18.012684], [-0.4028, -0.154918, 19.086707], [0.414045, 2.368462, 19.08757], [1.953829, 4.169773, 20.271292], [-1.940949, 1.646325, 20.271929], [-0.383635, 3.448888, 21.389891], [0.396048, 0.925568, 21.391391], [-2.725618, 2.71202, 22.553586], [2.738741, 5.234312, 22.552878], [-0.384966, 8.478972, 0.579552], [0.39745, 5.954766, 0.577626], [1.959356, 2.693977, 1.739884], [-1.946205, 5.216117, 1.739775], [-0.386501, 7.019748, 2.859828], [-4.283916, 4.497775, 2.865513], [-2.741887, 6.300781, 4.039068], [2.757413, 3.775166, 4.042009], [-0.398316, 5.589253, 5.113688], [0.411558, 8.111037, 5.13266], [-0.402931, 6.329537, 16.760512], [0.411866, 3.806399, 16.766816], [1.939222, 5.60171, 15.509046], [2.745744, 3.07318, 15.512359], [-0.402622, 4.880761, 14.433696], [0.413928, 2.355519, 14.41749], [1.950752, 4.165894, 13.25366], [-1.9429, 1.64011, 13.252554], [-0.390445, 3.445202, 12.141349], [0.392351, 5.964756, 12.12678], [1.95745, 2.706224, 10.972459], [2.742324, 5.226551, 10.973788], [-0.377083, 1.983662, 9.852853], [0.391629, 4.514666, 9.867531], [1.938046, 6.310871, 8.685435], [2.759027, 3.787776, 8.693357], [-0.393167, 5.614468, 7.607172], [0.410219, 3.089701, 7.62089], [1.93698, 4.864406, 6.356], [-1.92878, 7.386922, 6.359812], [-2.739432, 5.599701, 18.013733], [2.749665, 3.076556, 18.012352], [-0.401482, 4.892224, 19.087934], [0.414102, 7.416257, 19.089698], [-2.729473, 4.16839, 20.27059], [-1.940928, 6.692248, 20.271839], [4.299422, 3.448999, 21.391038], [0.396484, 5.973527, 21.391234], [1.956221, 2.711384, 22.553312], [-1.943159, 5.235137, 22.552347], [-0.384431, 3.431036, 0.579581], [0.397703, 0.908001, 0.579256], [1.956708, 7.740615, 1.740471], [2.738007, 5.219351, 1.739956], [-0.388149, 1.971795, 2.858677], [0.40132, 4.496034, 2.860745], [1.940046, 6.298862, 4.043387], [-1.928223, 3.775678, 4.03947], [-0.397596, 0.541749, 5.130738], [0.407617, 3.067604, 5.116623], [-0.402124, 1.280925, 16.759092], [-4.270369, 3.807966, 16.757913], [-2.737094, 5.592312, 15.512873], [-1.937059, 3.072266, 15.510402], [-0.409773, -0.164649, 14.43678], [0.413426, 7.410017, 14.432896], [-2.732037, 4.168913, 13.24739], [-1.941741, 6.687382, 13.258638], [-0.380781, 8.484245, 12.13052], [0.395861, 0.924571, 12.135191], [-2.747572, 2.701043, 10.979541], [-1.951344, 5.224149, 10.970519], [-0.380888, 7.042948, 9.876779], [-4.283073, 4.517326, 9.881772], [-2.762641, 6.313175, 8.679687], [-1.920671, 3.791749, 8.685439], [-0.388121, 0.541584, 7.638509], [0.408764, 8.154713, 7.633727], [-2.740596, 4.860237, 6.364644], [-1.919199, 2.334623, 6.363888]]}}, {"cell": "(11-22) twin boundary with one Ni", "site": "in place of one Ru, 0.0 Å from site 2, with like sites only 2.65 Å apart, 12 neighbours at 2.60–2.73 Å and the next at 3.73", "energy_from_the_grain_eV": -0.07, "k_mesh": [5, 5, 2], "energy_eV": -471205.74515839556, "stress_GPa": [[2.656, 0.0406, -0.0136], [0.0406, 1.841, 0.2427], [-0.0136, 0.2427, 0.6231]], "total_site_moment_bohr_magnetons": 0.0, "start_made_by": "relaxation in the learned potential PET-OMat", "start_angstrom": {"symbols": ["Ru", "Ru", "Ru", "Ru", "Ru", "Ru", "Ru", "Ru", "Ru", "Ru", "Ru", "Ru", "Ru", "Ru", "Ru", "Ru", "Ru", "Ru", "Ru", "Ru", "Ru", "Ru", "Ru", "Ru", "Ru", "Ru", "Ru", "Ru", "Ru", "Ru", "Ru", "Ru", "Ru", "Ru", "Ru", "Ru", "Ru", "Ru", "Ru", "Ru", "Ru", "Ru", "Ru", "Ru", "Ru", "Ru", "Ru", "Ru", "Ru", "Ru", "Ru", "Ru", "Ru", "Ru", "Ru", "Ru", "Ru", "Ru", "Ru", "Ru", "Ru", "Ru", "Ru", "Ru", "Ni", "Ru", "Ru", "Ru", "Ru", "Ru", "Ru", "Ru", "Ru", "Ru", "Ru", "Ru", "Ru", "Ru", "Ru", "Ru"], "cell": [[4.682946, 5.046903, 0.0], [-4.682946, 5.046903, 0.0], [0.0, -1.429956, 23.09771]], "positions": [[1.946762, 5.595954, 18.01181], [-1.930248, 3.07569, 18.013569], [-0.408864, -0.157986, 19.088227], [0.407172, 2.359608, 19.07602], [1.949378, 4.164695, 20.265593], [-1.94358, 1.643977, 20.266969], [-0.385463, 3.447245, 21.385937], [0.394046, 0.924002, 21.386058], [-2.728437, 2.709342, 22.548415], [2.737391, 5.232842, 22.547396], [-0.386708, 8.478206, 0.573469], [0.396093, 5.95426, 0.5726], [1.956398, 2.693886, 1.734936], [-1.946859, 5.217357, 1.734737], [-0.390115, 7.020452, 2.855155], [-4.28255, 4.496855, 2.854612], [-2.744542, 6.299733, 4.037462], [2.755181, 3.77658, 4.03752], [-0.397758, 5.591866, 5.110817], [0.409433, 8.115409, 5.112573], [-0.406303, 6.323697, 16.744973], [0.415075, 3.803502, 16.762268], [1.945632, 5.604237, 15.517499], [2.768111, 3.07541, 15.497683], [-0.396109, 4.889812, 14.444201], [0.407197, 2.356768, 14.434615], [1.954296, 4.163316, 13.259953], [-1.92493, 1.640146, 13.258834], [-0.385906, 3.462109, 12.164204], [0.399166, 5.978422, 12.155684], [1.952326, 2.699136, 10.980318], [2.739186, 5.220796, 10.98533], [-0.385992, 1.989075, 9.877073], [0.397447, 4.516841, 9.876509], [1.939204, 6.313249, 8.690416], [2.756213, 3.791107, 8.68749], [-0.39564, 5.603728, 7.61311], [0.40916, 3.079717, 7.613743], [1.938917, 4.864566, 6.363133], [-1.925746, 7.386565, 6.364156], [-2.744045, 5.592752, 18.015223], [2.752704, 3.070762, 18.002596], [-0.401977, 4.890036, 19.086694], [0.414528, 7.418668, 19.075648], [-2.730769, 4.167977, 20.268334], [-1.941465, 6.689997, 20.264129], [4.297478, 3.4462, 21.385307], [0.394744, 5.969656, 21.387307], [1.954872, 2.709316, 22.546783], [-1.945474, 5.23374, 22.548206], [-0.386775, 3.430791, 0.573382], [0.39604, 0.90759, 0.572966], [1.956549, 7.74064, 1.73485], [2.736215, 5.217082, 1.734585], [-0.390058, 1.973548, 2.855136], [0.400406, 4.497053, 2.854112], [1.938496, 6.299893, 4.037369], [-1.927728, 3.77632, 4.037542], [-0.397855, 0.54533, 5.111548], [0.409424, 3.068669, 5.112207], [-0.399282, 1.275121, 16.757181], [-4.268864, 3.79516, 16.767772], [-2.74588, 5.600926, 15.51539], [-1.931263, 3.076856, 15.510399], [-0.403454, -0.153298, 14.443766], [0.404912, 7.422054, 14.458247], [-2.728702, 4.162666, 13.263253], [-1.944752, 6.684196, 13.258243], [-0.388451, 8.50049, 12.158178], [0.388826, 0.937421, 12.166426], [-2.725641, 2.700338, 10.983801], [-1.942014, 5.225081, 10.980226], [-0.386607, 7.047847, 9.884533], [-4.280398, 4.515309, 9.873245], [-2.742202, 6.312222, 8.686489], [-1.924424, 3.786494, 8.689378], [-0.395632, 0.5566, 7.614828], [0.408354, 8.126241, 7.616142], [-2.744127, 4.86426, 6.363122], [-1.926853, 2.339974, 6.36395]]}, "relaxed_by_dft_angstrom": {"symbols": ["Ru", "Ru", "Ru", "Ru", "Ru", "Ru", "Ru", "Ru", "Ru", "Ru", "Ru", "Ru", "Ru", "Ru", "Ru", "Ru", "Ru", "Ru", "Ru", "Ru", "Ru", "Ru", "Ru", "Ru", "Ru", "Ru", "Ru", "Ru", "Ru", "Ru", "Ru", "Ru", "Ru", "Ru", "Ru", "Ru", "Ru", "Ru", "Ru", "Ru", "Ru", "Ru", "Ru", "Ru", "Ru", "Ru", "Ru", "Ru", "Ru", "Ru", "Ru", "Ru", "Ru", "Ru", "Ru", "Ru", "Ru", "Ru", "Ru", "Ru", "Ru", "Ru", "Ru", "Ru", "Ni", "Ru", "Ru", "Ru", "Ru", "Ru", "Ru", "Ru", "Ru", "Ru", "Ru", "Ru", "Ru", "Ru", "Ru", "Ru"], "cell": [[4.682946, 5.046903, 0.0], [-4.682946, 5.046903, 0.0], [0.0, -1.429956, 23.09771]], "positions": [[1.948376, 5.593401, 18.011883], [-1.928933, 3.070689, 18.015116], [-0.407184, -0.161469, 19.08441], [0.407495, 2.358838, 19.0717], [1.951513, 4.161376, 20.266638], [-1.943546, 1.642005, 20.267886], [-0.384305, 3.445656, 21.3843], [0.395371, 0.922097, 21.383812], [-2.728236, 2.707747, 22.547689], [2.738823, 5.232225, 22.547665], [-0.385091, 8.476285, 0.572262], [0.397112, 5.9532, 0.572505], [1.95701, 2.69194, 1.734719], [-1.946163, 5.215414, 1.734668], [-0.388832, 7.020244, 2.85572], [-4.283263, 4.497029, 2.854221], [-2.744277, 6.299028, 4.036511], [2.755032, 3.775758, 4.036145], [-0.398764, 5.591331, 5.111594], [0.41039, 8.115599, 5.112351], [-0.404341, 6.322638, 16.743367], [0.417792, 3.800937, 16.762616], [1.945536, 5.607997, 15.521135], [2.766859, 3.071319, 15.499629], [-0.393539, 4.889156, 14.445869], [0.404306, 2.355342, 14.431378], [1.960919, 4.173025, 13.267175], [-1.92543, 1.646588, 13.257401], [-0.38413, 3.460838, 12.16681], [0.398924, 5.979115, 12.154438], [1.949197, 2.70246, 10.979183], [2.740746, 5.219425, 10.985023], [-0.387815, 1.993022, 9.876187], [0.395256, 4.522942, 9.877127], [1.937726, 6.316533, 8.691509], [2.75355, 3.795509, 8.687402], [-0.397445, 5.606905, 7.611599], [0.408127, 3.079519, 7.612905], [1.938875, 4.864649, 6.36316], [-1.926889, 7.387713, 6.364075], [-2.739629, 5.592704, 18.014026], [2.752741, 3.06829, 18.006512], [-0.401281, 4.890098, 19.088644], [0.416496, 7.417485, 19.075255], [-2.727297, 4.164635, 20.266154], [-1.9389, 6.687117, 20.266769], [4.299397, 3.446545, 21.386047], [0.395743, 5.96617, 21.387854], [1.956308, 2.708085, 22.545566], [-1.944444, 5.23236, 22.547721], [-0.385352, 3.429847, 0.573613], [0.396613, 0.90619, 0.572245], [1.956517, 7.739494, 1.734804], [2.736792, 5.215393, 1.734183], [-0.388887, 1.973281, 2.854198], [0.399904, 4.49592, 2.853718], [1.938431, 6.298534, 4.036034], [-1.927529, 3.77575, 4.036624], [-0.399224, 0.54454, 5.11172], [0.409017, 3.067845, 5.11225], [-0.393735, 1.26732, 16.746352], [-4.274465, 3.79484, 16.766053], [-2.758317, 5.603502, 15.515197], [-1.933967, 3.079779, 15.513451], [-0.402356, -0.150027, 14.43892], [0.406125, 7.425245, 14.462117], [-2.736001, 4.165396, 13.262724], [-1.947606, 6.685542, 13.261383], [-0.383238, 8.503625, 12.161479], [0.387401, 0.940256, 12.167522], [-2.726992, 2.70352, 10.982946], [-1.942419, 5.226372, 10.980722], [-0.388616, 7.047249, 9.892555], [-4.281234, 4.517148, 9.873456], [-2.745007, 6.316048, 8.68762], [-1.924303, 3.785256, 8.689116], [-0.396816, 0.554323, 7.615008], [0.405756, 8.127266, 7.615492], [-2.744189, 4.865427, 6.364296], [-1.929297, 2.341756, 6.363429]]}}, {"cell": "clean Σ7(0001) twist boundary", "k_mesh": [5, 5, 1], "energy_eV": -494812.4085025816, "stress_GPa": [[0.6578, 0.0154, 0.0758], [0.0154, 0.58, 0.4806], [0.0758, 0.4806, -0.583]], "total_site_moment_bohr_magnetons": 0.0, "start_made_by": "relaxation in the learned potential PET-OMat", "start_angstrom": {"symbols": ["Ru", "Ru", "Ru", "Ru", "Ru", "Ru", "Ru", "Ru", "Ru", "Ru", "Ru", "Ru", "Ru", "Ru", "Ru", "Ru", "Ru", "Ru", "Ru", "Ru", "Ru", "Ru", "Ru", "Ru", "Ru", "Ru", "Ru", "Ru", "Ru", "Ru", "Ru", "Ru", "Ru", "Ru", "Ru", "Ru", "Ru", "Ru", "Ru", "Ru", "Ru", "Ru", "Ru", "Ru", "Ru", "Ru", "Ru", "Ru", "Ru", "Ru", "Ru", "Ru", "Ru", "Ru", "Ru", "Ru", "Ru", "Ru", "Ru", "Ru", "Ru", "Ru", "Ru", "Ru", "Ru", "Ru", "Ru", "Ru", "Ru", "Ru", "Ru", "Ru", "Ru", "Ru", "Ru", "Ru", "Ru", "Ru", "Ru", "Ru", "Ru", "Ru", "Ru", "Ru"], "cell": [[6.75925, 2.341473, 0.0], [1.35185, 7.024419, 0.0], [0.225308, 2.809767, 25.827049]], "positions": [[0.902868, 3.211576, 22.634739], [6.273424, 4.771866, 20.570507], [2.272997, 5.568204, 22.641307], [0.995891, 4.755861, 20.528429], [3.634771, 7.895809, 22.659712], [2.262351, 7.191777, 20.583], [4.953037, 10.230827, 22.644286], [3.587868, 9.466134, 20.482817], [4.951775, 5.563034, 22.679891], [3.578474, 4.743721, 20.551294], [6.321469, 7.865378, 22.657082], [4.992962, 7.099325, 20.512741], [7.659033, 10.244788, 22.645814], [6.302421, 9.418321, 20.603267], [0.686711, 0.401295, 1.081702], [7.665914, 11.79725, 24.779835], [2.037118, 2.747386, 1.080806], [0.915997, 4.772589, 24.774962], [3.38613, 5.085299, 1.077103], [2.259016, 7.119687, 24.779676], [4.741876, 7.427949, 1.081066], [3.609691, 9.457248, 24.762253], [4.742724, 2.742212, 1.099537], [3.611227, 4.769961, 24.778631], [6.094287, 5.078427, 1.082655], [4.96678, 7.113478, 24.78574], [7.437415, 7.425723, 1.085965], [6.316775, 9.451075, 24.780367], [2.073836, 7.429092, 5.292091], [7.447708, 8.988986, 3.225661], [2.058842, 2.777042, 5.256673], [0.695641, 1.953935, 3.215358], [3.355308, 5.101786, 5.345286], [2.030174, 4.332796, 3.208727], [4.771797, 7.448068, 5.310386], [3.399852, 6.637977, 3.18046], [4.764372, 2.740607, 5.386003], [3.401707, 1.964692, 3.215275], [6.095573, 5.000514, 5.281654], [4.718445, 4.304192, 3.206577], [7.356886, 7.44464, 5.325313], [6.078654, 6.628881, 3.219114], [1.527866, 5.028132, 16.110754], [6.664718, 7.181141, 18.223745], [4.035603, 4.066397, 16.116173], [2.498455, 3.848061, 18.25843], [7.931295, 10.066205, 16.132493], [6.378504, 9.893301, 18.171444], [3.668701, 6.715937, 16.137154], [2.118374, 6.446765, 18.192878], [6.184978, 5.710265, 16.138042], [4.672639, 5.524188, 18.300774], [3.288831, 9.412189, 16.096887], [0.430285, 2.116533, 18.216664], [5.777623, 8.407314, 16.131516], [4.251338, 8.155354, 18.227038], [1.547048, 5.052375, 11.862162], [6.749485, 7.171768, 13.999498], [4.0543, 4.053639, 11.860983], [2.508498, 3.827598, 13.985798], [7.913766, 10.072383, 11.869683], [6.371462, 9.851587, 13.999765], [3.662779, 6.722991, 11.852136], [2.12053, 6.497933, 13.99763], [6.176185, 5.726581, 11.863688], [4.634583, 5.501326, 14.008517], [1.924368, 2.37216, 11.861516], [0.383234, 2.151433, 13.992624], [5.788143, 8.395804, 11.874574], [4.242523, 8.169536, 14.001038], [1.635983, 5.043784, 7.643166], [6.769664, 7.19568, 9.746989], [4.04586, 4.058929, 7.639888], [2.518893, 3.815795, 9.731402], [7.87046, 10.105978, 7.635613], [5.010824, 2.811502, 9.765272], [3.630803, 6.701983, 7.554616], [2.112703, 6.516207, 9.725546], [6.170389, 5.782035, 7.66414], [4.627182, 5.50647, 9.725727], [1.912656, 2.330351, 7.690208], [0.361871, 2.15711, 9.729363], [5.796156, 8.373907, 7.608014], [4.259148, 8.157594, 9.742872]]}, "relaxed_by_dft_angstrom": {"symbols": ["Ru", "Ru", "Ru", "Ru", "Ru", "Ru", "Ru", "Ru", "Ru", "Ru", "Ru", "Ru", "Ru", "Ru", "Ru", "Ru", "Ru", "Ru", "Ru", "Ru", "Ru", "Ru", "Ru", "Ru", "Ru", "Ru", "Ru", "Ru", "Ru", "Ru", "Ru", "Ru", "Ru", "Ru", "Ru", "Ru", "Ru", "Ru", "Ru", "Ru", "Ru", "Ru", "Ru", "Ru", "Ru", "Ru", "Ru", "Ru", "Ru", "Ru", "Ru", "Ru", "Ru", "Ru", "Ru", "Ru", "Ru", "Ru", "Ru", "Ru", "Ru", "Ru", "Ru", "Ru", "Ru", "Ru", "Ru", "Ru", "Ru", "Ru", "Ru", "Ru", "Ru", "Ru", "Ru", "Ru", "Ru", "Ru", "Ru", "Ru", "Ru", "Ru", "Ru", "Ru"], "cell": [[6.75925, 2.341473, 0.0], [1.35185, 7.024419, 0.0], [0.225308, 2.809767, 25.827049]], "positions": [[0.908792, 3.205476, 22.630252], [6.289533, 4.764894, 20.567296], [2.272858, 5.557547, 22.635755], [0.986373, 4.737231, 20.539075], [3.629604, 7.889319, 22.662644], [2.272736, 7.161603, 20.574546], [4.957556, 10.221301, 22.638516], [3.597254, 9.46409, 20.501941], [4.958827, 5.553173, 22.67764], [3.583399, 4.739599, 20.54551], [6.322589, 7.866634, 22.65319], [4.987436, 7.086538, 20.51908], [7.662405, 10.235023, 22.640287], [6.300674, 9.409823, 20.586335], [0.688528, 0.401273, 1.095444], [7.66629, 11.79822, 24.766783], [2.039298, 2.750667, 1.087625], [0.918363, 4.769259, 24.771678], [3.388663, 5.08893, 1.098839], [2.262864, 7.117142, 24.771539], [4.740085, 7.43395, 1.097937], [3.609862, 9.453592, 24.751876], [4.745325, 2.746498, 1.110454], [3.615456, 4.765013, 24.762643], [6.093595, 5.081548, 1.091955], [4.967098, 7.110065, 24.763826], [7.437149, 7.429977, 1.088748], [6.317033, 9.448626, 24.774463], [2.062757, 7.436791, 5.297872], [7.445714, 8.995305, 3.231039], [2.064392, 2.788939, 5.275507], [0.695929, 1.963811, 3.220875], [3.366294, 5.114991, 5.339251], [2.032436, 4.332841, 3.21257], [4.76922, 7.453279, 5.315918], [3.395908, 6.647746, 3.182224], [4.759841, 2.743291, 5.36512], [3.399234, 1.97564, 3.221279], [6.088373, 5.031912, 5.288662], [4.727035, 4.310366, 3.203161], [7.369325, 7.462649, 5.316503], [6.082201, 6.64078, 3.224191], [1.530126, 5.043136, 16.115482], [6.673588, 7.184978, 18.225622], [4.039669, 4.070057, 16.118487], [2.489797, 3.851593, 18.252466], [7.925754, 10.073951, 16.134712], [6.375124, 9.906801, 18.189666], [3.66809, 6.725406, 16.140739], [2.125283, 6.468551, 18.201953], [6.18271, 5.722132, 16.143165], [4.661313, 5.544233, 18.273199], [3.285354, 9.416169, 16.100107], [0.416734, 2.141605, 18.21412], [5.780229, 8.416187, 16.133762], [4.257736, 8.169572, 18.232619], [1.549224, 5.049625, 11.85374], [6.744457, 7.173854, 14.006943], [4.054473, 4.050647, 11.844917], [2.507241, 3.82872, 14.003605], [7.910844, 10.067573, 11.860994], [6.368734, 9.854477, 14.011397], [3.661501, 6.720672, 11.840802], [2.120823, 6.497823, 14.005657], [6.172593, 5.725614, 11.855891], [4.633011, 5.502563, 14.019895], [1.923936, 2.368489, 11.849815], [0.383732, 2.155296, 13.99988], [5.786143, 8.393932, 11.855855], [4.23963, 8.171379, 14.016644], [1.622238, 5.03875, 7.640122], [6.764555, 7.179211, 9.741753], [4.036976, 4.044691, 7.632622], [2.513121, 3.805672, 9.728886], [7.878681, 10.081303, 7.640669], [5.010843, 2.807336, 9.762901], [3.637635, 6.68282, 7.584277], [2.112224, 6.502581, 9.719521], [6.159208, 5.759993, 7.656279], [4.624528, 5.495915, 9.721134], [1.912095, 2.314523, 7.671173], [0.364678, 2.149043, 9.725783], [5.803502, 8.370088, 7.613211], [4.252063, 8.153317, 9.739669]]}}, {"cell": "Σ7(0001) twist boundary with one Ni", "site": "in place of one Ru, with the grains slid, 10 neighbours at 2.41–2.76 Å and the next at 3.49", "energy_from_the_grain_eV": -0.427, "k_mesh": [5, 5, 1], "energy_eV": -494766.8886123534, "stress_GPa": [[1.3068, 0.0219, -0.0245], [0.0219, 1.2133, 0.1843], [-0.0245, 0.1843, 0.3385]], "total_site_moment_bohr_magnetons": 0.0, "start_made_by": "relaxation in the learned potential PET-OMat", "start_angstrom": {"symbols": ["Ru", "Ru", "Ru", "Ru", "Ru", "Ru", "Ru", "Ni", "Ru", "Ru", "Ru", "Ru", "Ru", "Ru", "Ru", "Ru", "Ru", "Ru", "Ru", "Ru", "Ru", "Ru", "Ru", "Ru", "Ru", "Ru", "Ru", "Ru", "Ru", "Ru", "Ru", "Ru", "Ru", "Ru", "Ru", "Ru", "Ru", "Ru", "Ru", "Ru", "Ru", "Ru", "Ru", "Ru", "Ru", "Ru", "Ru", "Ru", "Ru", "Ru", "Ru", "Ru", "Ru", "Ru", "Ru", "Ru", "Ru", "Ru", "Ru", "Ru", "Ru", "Ru", "Ru", "Ru", "Ru", "Ru", "Ru", "Ru", "Ru", "Ru", "Ru", "Ru", "Ru", "Ru", "Ru", "Ru", "Ru", "Ru", "Ru", "Ru", "Ru", "Ru", "Ru", "Ru"], "cell": [[6.75925, 2.341473, 0.0], [1.35185, 7.024419, 0.0], [0.225308, 2.809767, 25.827049]], "positions": [[1.021067, 3.832613, 22.643049], [6.408402, 5.385944, 20.504549], [2.353765, 6.167945, 22.658798], [0.960254, 5.357771, 20.556192], [3.721921, 8.513629, 22.645225], [2.420123, 7.677471, 20.520935], [5.073692, 10.863557, 22.642134], [3.729189, 10.079964, 20.663041], [5.081594, 6.176955, 22.633115], [3.720043, 5.417205, 20.548671], [6.429941, 8.548702, 22.641656], [5.122186, 7.708374, 20.530331], [7.806191, 10.853003, 22.644222], [6.42356, 10.149665, 20.540685], [0.795117, 1.035672, 1.0962], [7.778862, 12.431092, 24.745379], [2.151361, 3.374013, 1.09873], [1.016023, 5.398617, 24.771158], [3.503155, 5.714395, 1.100392], [2.381425, 7.739555, 24.766331], [4.842237, 8.066161, 1.09772], [3.722803, 10.082057, 24.765609], [4.85529, 3.38141, 1.088004], [3.726695, 5.400171, 24.752407], [6.200547, 5.724367, 1.0869], [5.076477, 7.743955, 24.743938], [7.554983, 8.061152, 1.072908], [6.427021, 10.092442, 24.767073], [2.146501, 8.07384, 5.317613], [7.554696, 9.610569, 3.1878], [2.177588, 3.348617, 5.411487], [0.800812, 2.609441, 3.227852], [3.503732, 5.680319, 5.253203], [2.128393, 4.925026, 3.207639], [4.758647, 8.08677, 5.313998], [3.479161, 7.280687, 3.218746], [4.901905, 3.393564, 5.288882], [3.507696, 2.613083, 3.228759], [6.216879, 5.796117, 5.289197], [4.87684, 4.9375, 3.214692], [7.550379, 8.054853, 5.336964], [6.201242, 7.315514, 3.204008], [1.438054, 4.44923, 16.162065], [6.671891, 6.599707, 18.253094], [3.956909, 3.411863, 16.163672], [2.392228, 3.209653, 18.218087], [7.802655, 9.443809, 16.151602], [6.263295, 9.176615, 18.25162], [3.572035, 6.088478, 16.138], [2.060546, 5.929751, 18.291297], [6.070892, 5.119774, 16.122865], [4.563857, 4.83439, 18.210512], [3.156905, 8.780718, 16.161273], [0.240948, 1.554699, 18.243082], [5.671445, 7.760342, 16.125962], [4.064173, 7.551151, 18.233007], [1.437046, 4.425865, 11.868733], [6.650119, 6.5459, 14.013234], [3.945287, 3.415432, 11.862596], [2.400231, 3.199305, 14.032039], [7.802571, 9.436005, 11.856084], [6.259376, 9.216639, 14.027575], [3.559031, 6.097132, 11.865808], [2.016228, 5.872497, 14.029042], [6.064163, 5.085996, 11.867394], [4.523366, 4.86236, 14.017764], [1.821284, 1.74174, 11.874838], [0.275281, 1.525936, 14.02699], [5.687649, 7.763564, 11.852052], [4.130165, 7.548346, 14.026246], [1.40157, 4.454858, 7.641484], [6.650835, 6.506949, 9.732678], [3.902425, 3.422175, 7.655126], [2.380872, 3.183443, 9.773399], [7.791663, 9.421455, 7.575388], [4.907878, 2.192761, 9.728901], [3.563598, 6.116926, 7.726963], [2.00399, 5.868835, 9.735393], [6.029079, 4.997538, 7.667037], [4.510166, 4.854576, 9.736704], [1.856448, 1.736197, 7.587469], [0.299642, 1.507815, 9.750138], [5.779824, 7.749801, 7.63078], [4.146999, 7.566908, 9.747718]]}, "relaxed_by_dft_angstrom": {"symbols": ["Ru", "Ru", "Ru", "Ru", "Ru", "Ru", "Ru", "Ni", "Ru", "Ru", "Ru", "Ru", "Ru", "Ru", "Ru", "Ru", "Ru", "Ru", "Ru", "Ru", "Ru", "Ru", "Ru", "Ru", "Ru", "Ru", "Ru", "Ru", "Ru", "Ru", "Ru", "Ru", "Ru", "Ru", "Ru", "Ru", "Ru", "Ru", "Ru", "Ru", "Ru", "Ru", "Ru", "Ru", "Ru", "Ru", "Ru", "Ru", "Ru", "Ru", "Ru", "Ru", "Ru", "Ru", "Ru", "Ru", "Ru", "Ru", "Ru", "Ru", "Ru", "Ru", "Ru", "Ru", "Ru", "Ru", "Ru", "Ru", "Ru", "Ru", "Ru", "Ru", "Ru", "Ru", "Ru", "Ru", "Ru", "Ru", "Ru", "Ru", "Ru", "Ru", "Ru", "Ru"], "cell": [[6.75925, 2.341473, 0.0], [1.35185, 7.024419, 0.0], [0.225308, 2.809767, 25.827049]], "positions": [[1.016666, 3.818392, 22.645971], [6.389854, 5.383106, 20.506383], [2.356394, 6.163915, 22.664583], [0.974368, 5.371037, 20.547199], [3.722282, 8.508999, 22.636541], [2.394093, 7.688769, 20.528894], [5.065403, 10.85023, 22.647054], [3.713743, 10.060881, 20.639193], [5.073293, 6.170046, 22.625253], [3.718466, 5.390512, 20.560882], [6.425595, 8.526053, 22.638158], [5.121539, 7.692538, 20.53372], [7.795607, 10.848075, 22.652321], [6.434139, 10.121615, 20.558107], [0.787504, 1.026575, 1.096707], [7.772847, 12.416012, 24.746772], [2.145233, 3.36299, 1.09949], [1.012211, 5.385232, 24.760846], [3.496232, 5.699051, 1.086373], [2.375325, 7.728531, 24.758356], [4.839354, 8.049781, 1.088469], [3.719128, 10.071075, 24.770632], [4.848975, 3.36332, 1.091417], [3.718614, 5.393108, 24.759339], [6.200424, 5.711128, 1.080356], [5.074128, 7.731984, 24.763977], [7.551728, 8.046339, 1.087704], [6.424992, 10.08156, 24.765528], [2.152771, 8.061282, 5.320118], [7.552421, 9.598461, 3.185106], [2.153546, 3.327654, 5.363036], [0.794899, 2.589375, 3.228836], [3.482577, 5.660165, 5.278859], [2.127467, 4.918003, 3.205771], [4.767163, 8.075069, 5.314426], [3.480805, 7.259728, 3.218562], [4.884459, 3.371074, 5.304114], [3.500102, 2.584998, 3.228117], [6.222431, 5.744859, 5.287881], [4.858205, 4.922442, 3.223599], [7.52872, 8.037386, 5.341962], [6.192902, 7.285753, 3.204544], [1.442728, 4.447765, 16.160378], [6.654354, 6.608446, 18.253382], [3.951996, 3.428328, 16.167901], [2.403985, 3.229831, 18.240431], [7.812391, 9.454164, 16.150007], [6.283647, 9.19251, 18.225689], [3.573939, 6.102167, 16.140789], [2.045703, 5.940272, 18.274333], [6.075613, 5.121607, 16.119067], [4.571819, 4.855992, 18.237611], [3.16608, 8.79864, 16.157568], [0.266112, 1.534594, 18.241698], [5.67768, 7.771763, 16.124604], [4.071765, 7.557601, 18.227848], [1.440331, 4.439549, 11.860887], [6.658838, 6.55765, 14.020172], [3.946265, 3.428706, 11.869813], [2.40568, 3.212085, 14.021848], [7.808661, 9.453056, 11.851806], [6.266033, 9.228381, 14.023106], [3.562269, 6.112563, 11.868004], [2.01824, 5.884851, 14.032411], [6.072989, 5.096514, 11.861517], [4.529375, 4.875691, 14.014798], [1.824834, 1.758871, 11.867729], [0.277787, 1.536142, 14.031108], [5.69745, 7.776353, 11.862776], [4.133213, 7.55966, 14.019743], [1.417021, 4.4571, 7.638027], [6.659036, 6.535273, 9.735738], [3.927421, 3.439334, 7.659969], [2.395064, 3.203966, 9.769894], [7.788447, 9.440336, 7.595933], [4.912108, 2.204373, 9.726171], [3.55861, 6.14443, 7.676304], [2.011922, 5.890306, 9.73538], [6.056591, 5.03832, 7.665953], [4.518293, 4.878496, 9.737272], [1.859077, 1.764356, 7.615653], [0.295193, 1.526522, 9.751227], [5.771484, 7.773409, 7.63319], [4.154363, 7.573813, 9.749014]]}}, {"cell": "Σ7(0001) twist boundary with one Ni", "site": "in place of one Ru, 0.2 Å from site 8, 10 neighbours at 2.42–2.76 Å and the next at 3.39", "energy_from_the_grain_eV": -0.397, "k_mesh": [5, 5, 1], "energy_eV": -494766.85900822596, "stress_GPa": [[1.3184, 0.0347, 0.2558], [0.0347, 1.2386, 0.2572], [0.2558, 0.2572, 0.2782]], "total_site_moment_bohr_magnetons": 0.0, "start_made_by": "relaxation in the learned potential PET-OMat", "start_angstrom": {"symbols": ["Ru", "Ru", "Ru", "Ru", "Ru", "Ru", "Ru", "Ru", "Ru", "Ru", "Ru", "Ru", "Ru", "Ru", "Ru", "Ru", "Ru", "Ru", "Ru", "Ru", "Ru", "Ru", "Ru", "Ru", "Ru", "Ru", "Ru", "Ru", "Ru", "Ru", "Ru", "Ru", "Ru", "Ru", "Ru", "Ru", "Ru", "Ru", "Ru", "Ru", "Ru", "Ru", "Ru", "Ru", "Ru", "Ru", "Ru", "Ru", "Ru", "Ni", "Ru", "Ru", "Ru", "Ru", "Ru", "Ru", "Ru", "Ru", "Ru", "Ru", "Ru", "Ru", "Ru", "Ru", "Ru", "Ru", "Ru", "Ru", "Ru", "Ru", "Ru", "Ru", "Ru", "Ru", "Ru", "Ru", "Ru", "Ru", "Ru", "Ru", "Ru", "Ru", "Ru", "Ru"], "cell": [[6.75925, 2.341473, 0.0], [1.35185, 7.024419, 0.0], [0.225308, 2.809767, 25.827049]], "positions": [[0.861468, 3.031967, 22.639162], [6.231233, 4.576064, 20.550849], [2.238498, 5.384592, 22.626972], [0.945904, 4.559079, 20.569479], [3.576975, 7.731556, 22.638746], [2.238499, 6.945373, 20.5545], [4.926554, 10.056276, 22.632359], [3.556152, 9.335302, 20.501074], [4.932159, 5.392646, 22.67276], [3.579192, 4.595456, 20.540053], [6.284711, 7.705444, 22.660138], [4.931588, 6.971657, 20.530985], [7.625138, 10.057004, 22.619723], [6.254561, 9.227613, 20.556119], [0.652111, 0.234951, 1.103555], [7.62955, 11.627793, 24.766835], [2.003536, 2.58318, 1.088141], [0.882398, 4.602731, 24.774141], [3.349326, 4.927759, 1.102047], [2.225594, 6.950972, 24.770517], [4.704754, 7.271234, 1.09535], [3.572225, 9.288332, 24.750768], [4.70789, 2.58627, 1.10585], [3.580931, 4.60206, 24.756818], [6.056294, 4.918549, 1.090722], [4.92397, 6.949027, 24.75944], [7.402968, 7.265808, 1.091634], [6.281556, 9.284906, 24.766065], [2.010493, 7.247569, 5.333025], [7.405447, 8.830757, 3.235536], [2.011683, 2.597371, 5.271639], [0.644007, 1.794404, 3.224613], [3.304641, 4.976389, 5.32085], [1.99266, 4.160294, 3.223326], [4.763462, 7.304643, 5.330959], [3.367748, 6.497742, 3.200947], [4.722848, 2.619059, 5.328746], [3.369712, 1.811659, 3.223501], [6.05194, 4.876762, 5.32363], [4.697095, 4.161533, 3.203637], [7.373834, 7.281824, 5.326183], [6.051804, 6.476137, 3.210624], [1.58163, 5.227132, 16.148246], [6.728714, 7.334163, 18.266363], [4.074094, 4.229998, 16.137004], [2.507366, 3.978002, 18.260689], [7.961061, 10.242528, 16.137305], [6.434614, 10.09388, 18.233041], [3.707708, 6.894652, 16.141824], [2.172573, 6.673944, 18.154548], [6.21992, 5.900392, 16.156144], [4.696368, 5.675179, 18.267744], [3.330721, 9.566492, 16.113757], [0.430649, 2.337546, 18.213112], [5.837484, 8.592303, 16.15034], [4.319382, 8.319893, 18.243406], [1.589241, 5.215514, 11.872129], [6.792142, 7.341265, 14.030237], [4.09636, 4.213321, 11.856971], [2.544152, 3.995724, 14.024669], [7.950902, 10.236278, 11.874982], [6.409103, 10.023444, 14.025809], [3.704398, 6.885676, 11.858887], [2.162779, 6.665528, 14.020551], [6.213387, 5.891596, 11.863786], [4.673926, 5.668385, 14.036022], [1.967846, 2.537358, 11.867758], [0.423557, 2.325333, 14.019957], [5.827652, 8.557809, 11.86729], [4.288646, 8.336423, 14.028228], [1.647273, 5.220213, 7.642201], [6.808872, 7.330913, 9.752455], [4.112439, 4.184496, 7.626371], [2.557441, 3.988473, 9.741432], [7.915323, 10.262482, 7.640286], [5.056659, 2.964035, 9.760823], [3.68142, 6.842909, 7.6419], [2.145655, 6.667607, 9.749324], [6.200985, 5.910679, 7.620567], [4.669954, 5.654592, 9.72852], [1.963876, 2.518398, 7.690156], [0.406735, 2.318039, 9.740446], [5.813292, 8.493445, 7.642769], [4.281725, 8.315524, 9.741871]]}, "relaxed_by_dft_angstrom": {"symbols": ["Ru", "Ru", "Ru", "Ru", "Ru", "Ru", "Ru", "Ru", "Ru", "Ru", "Ru", "Ru", "Ru", "Ru", "Ru", "Ru", "Ru", "Ru", "Ru", "Ru", "Ru", "Ru", "Ru", "Ru", "Ru", "Ru", "Ru", "Ru", "Ru", "Ru", "Ru", "Ru", "Ru", "Ru", "Ru", "Ru", "Ru", "Ru", "Ru", "Ru", "Ru", "Ru", "Ru", "Ru", "Ru", "Ru", "Ru", "Ru", "Ru", "Ni", "Ru", "Ru", "Ru", "Ru", "Ru", "Ru", "Ru", "Ru", "Ru", "Ru", "Ru", "Ru", "Ru", "Ru", "Ru", "Ru", "Ru", "Ru", "Ru", "Ru", "Ru", "Ru", "Ru", "Ru", "Ru", "Ru", "Ru", "Ru", "Ru", "Ru", "Ru", "Ru", "Ru", "Ru"], "cell": [[6.75925, 2.341473, 0.0], [1.35185, 7.024419, 0.0], [0.225308, 2.809767, 25.827049]], "positions": [[0.86827, 3.050331, 22.642509], [6.238122, 4.601061, 20.557929], [2.242193, 5.402799, 22.624856], [0.94608, 4.582008, 20.554999], [3.583796, 7.74023, 22.631908], [2.236425, 6.974683, 20.546673], [4.927215, 10.070687, 22.634819], [3.566874, 9.345946, 20.502349], [4.930978, 5.403541, 22.672875], [3.575105, 4.592278, 20.544174], [6.287709, 7.716943, 22.661188], [4.946587, 6.98237, 20.52599], [7.631467, 10.070285, 22.617479], [6.253087, 9.255082, 20.568212], [0.658965, 0.240635, 1.099891], [7.634821, 11.634835, 24.762513], [2.008464, 2.588147, 1.085466], [0.885725, 4.612813, 24.767764], [3.355529, 4.931207, 1.096739], [2.229922, 6.960906, 24.773653], [4.712415, 7.273163, 1.095217], [3.577608, 9.294572, 24.749739], [4.714515, 2.590579, 1.106837], [3.582845, 4.612842, 24.760762], [6.062406, 4.923521, 1.094721], [4.929618, 6.957308, 24.760651], [7.40853, 7.270039, 1.090913], [6.288277, 9.294444, 24.763998], [2.0209, 7.256105, 5.322089], [7.416004, 8.83329, 3.235769], [2.021172, 2.597215, 5.271788], [0.658091, 1.798101, 3.219708], [3.325589, 4.971486, 5.325334], [2.003527, 4.162497, 3.221706], [4.766516, 7.292044, 5.322076], [3.373142, 6.493198, 3.196509], [4.746108, 2.614614, 5.345255], [3.374817, 1.81119, 3.216211], [6.060627, 4.872923, 5.314187], [4.702265, 4.158776, 3.20702], [7.380286, 7.285567, 5.317832], [6.060014, 6.479751, 3.208109], [1.578557, 5.21113, 16.14478], [6.723644, 7.321275, 18.25302], [4.069721, 4.221493, 16.138652], [2.513444, 3.973435, 18.260664], [7.961641, 10.225584, 16.13749], [6.422548, 10.069053, 18.219177], [3.70132, 6.880449, 16.144117], [2.160961, 6.64691, 18.153149], [6.217011, 5.883773, 16.158455], [4.708654, 5.660126, 18.287581], [3.328214, 9.556028, 16.12031], [0.429833, 2.310376, 18.216516], [5.830889, 8.576482, 16.150438], [4.319257, 8.319275, 18.245643], [1.579774, 5.212132, 11.869918], [6.788243, 7.331916, 14.028451], [4.091079, 4.20618, 11.86861], [2.538032, 3.986791, 14.022018], [7.945841, 10.231059, 11.872953], [6.406296, 10.016356, 14.025592], [3.696371, 6.877568, 11.858951], [2.157945, 6.65861, 14.023246], [6.207221, 5.885834, 11.86382], [4.67094, 5.660174, 14.038107], [1.959381, 2.532961, 11.875044], [0.41845, 2.316151, 14.021746], [5.819578, 8.552503, 11.876156], [4.284469, 8.326481, 14.023633], [1.630923, 5.21948, 7.649009], [6.799296, 7.335, 9.752599], [4.098937, 4.197415, 7.647855], [2.546659, 3.982617, 9.743486], [7.895573, 10.258685, 7.633233], [5.046622, 2.963028, 9.761696], [3.676149, 6.846235, 7.616965], [2.139535, 6.66907, 9.756362], [6.187408, 5.913341, 7.644427], [4.660131, 5.654522, 9.729163], [1.949925, 2.519308, 7.687266], [0.3981, 2.31173, 9.741461], [5.806794, 8.496192, 7.638611], [4.27316, 8.314567, 9.74315]]}}, {"cell": "Σ7(0001) twist boundary with one Ni", "site": "in place of one Ru, 0.1 Å from site 11, 12 neighbours at 2.62–2.84 Å and the next at 3.72", "energy_from_the_grain_eV": -0.31, "k_mesh": [5, 5, 1], "energy_eV": -494766.7717407716, "stress_GPa": [[1.1737, -0.016, 0.0173], [-0.016, 1.2196, 0.4619], [0.0173, 0.4619, 0.296]], "total_site_moment_bohr_magnetons": 0.0, "start_made_by": "relaxation in the learned potential PET-OMat", "start_angstrom": {"symbols": ["Ru", "Ru", "Ru", "Ru", "Ru", "Ru", "Ru", "Ru", "Ru", "Ru", "Ru", "Ru", "Ru", "Ru", "Ru", "Ru", "Ru", "Ru", "Ru", "Ru", "Ru", "Ru", "Ru", "Ru", "Ru", "Ru", "Ru", "Ru", "Ru", "Ru", "Ru", "Ru", "Ru", "Ru", "Ru", "Ru", "Ru", "Ru", "Ru", "Ru", "Ru", "Ru", "Ru", "Ru", "Ru", "Ru", "Ru", "Ru", "Ru", "Ru", "Ru", "Ru", "Ru", "Ru", "Ru", "Ru", "Ru", "Ru", "Ru", "Ru", "Ru", "Ru", "Ru", "Ru", "Ru", "Ru", "Ru", "Ru", "Ru", "Ru", "Ru", "Ru", "Ru", "Ru", "Ru", "Ru", "Ru", "Ru", "Ru", "Ru", "Ru", "Ru", "Ni", "Ru"], "cell": [[6.75925, 2.341473, 0.0], [1.35185, 7.024419, 0.0], [0.225308, 2.809767, 25.827049]], "positions": [[0.857124, 3.206378, 22.642193], [6.245566, 4.765205, 20.569251], [2.221627, 5.563182, 22.648602], [0.933829, 4.739885, 20.564499], [3.573615, 7.894172, 22.665034], [2.209792, 7.172153, 20.581429], [4.901559, 10.230973, 22.649735], [3.546098, 9.458761, 20.492256], [4.907687, 5.554931, 22.688977], [3.537209, 4.760615, 20.550809], [6.2697, 7.872105, 22.656062], [4.936686, 7.091508, 20.533123], [7.602834, 10.240183, 22.65031], [6.232234, 9.415557, 20.589863], [0.633963, 0.401958, 1.111135], [7.612491, 11.801804, 24.778912], [1.982523, 2.753093, 1.101879], [0.862739, 4.772859, 24.785056], [3.33273, 5.092609, 1.114712], [2.207196, 7.1214, 24.782169], [4.68367, 7.436436, 1.113953], [3.555675, 9.455972, 24.76276], [4.688703, 2.748968, 1.121392], [3.560532, 4.769293, 24.776347], [6.035084, 5.085109, 1.105028], [4.911476, 7.114479, 24.77353], [7.38119, 7.432774, 1.104432], [6.260498, 9.451542, 24.78515], [1.998288, 7.427507, 5.303111], [7.387807, 8.992475, 3.244885], [1.990193, 2.785634, 5.285685], [0.631803, 1.965433, 3.235382], [3.318146, 5.113784, 5.348248], [1.971107, 4.33637, 3.228888], [4.727746, 7.471673, 5.349783], [3.349983, 6.652533, 3.213048], [4.688758, 2.73206, 5.355018], [3.339634, 1.979226, 3.237628], [6.022066, 5.049271, 5.30428], [4.670622, 4.305161, 3.221004], [7.322435, 7.45651, 5.349463], [6.026804, 6.644974, 3.238554], [1.588027, 5.040947, 16.124235], [6.726391, 7.179614, 18.221517], [4.09999, 4.065539, 16.122652], [2.54596, 3.845071, 18.246315], [7.989855, 10.07153, 16.135042], [6.443518, 9.905894, 18.193134], [3.729195, 6.725101, 16.138268], [2.199874, 6.45588, 18.208136], [6.237964, 5.716456, 16.142126], [4.706184, 5.532083, 18.287494], [3.338261, 9.411655, 16.098232], [0.462855, 2.139317, 18.229229], [5.839168, 8.416077, 16.133525], [4.316285, 8.179648, 18.226764], [1.608904, 5.046625, 11.847844], [6.805343, 7.172011, 14.006822], [4.117255, 4.050897, 11.836204], [2.567052, 3.827354, 14.001062], [7.966462, 10.068244, 11.855392], [6.429248, 9.853797, 14.01067], [3.719389, 6.720759, 11.837052], [2.180304, 6.494659, 14.001048], [6.236152, 5.727748, 11.852511], [4.691141, 5.500258, 14.016664], [1.988551, 2.36373, 11.843964], [0.442718, 2.153908, 13.998465], [5.847179, 8.394929, 11.861581], [4.298955, 8.170474, 14.0143], [1.683566, 5.033577, 7.627579], [6.815681, 7.195234, 9.746635], [4.101821, 4.066406, 7.620825], [2.575324, 3.804016, 9.723228], [7.930931, 10.104575, 7.655427], [5.060627, 2.793389, 9.753095], [3.680989, 6.652555, 7.599226], [2.165732, 6.499794, 9.713591], [6.25431, 5.756742, 7.662745], [4.691892, 5.501982, 9.717359], [1.982729, 2.298423, 7.671825], [0.434543, 2.153865, 9.729064], [5.868818, 8.376915, 7.597534], [4.332638, 8.147064, 9.74007]]}, "relaxed_by_dft_angstrom": {"symbols": ["Ru", "Ru", "Ru", "Ru", "Ru", "Ru", "Ru", "Ru", "Ru", "Ru", "Ru", "Ru", "Ru", "Ru", "Ru", "Ru", "Ru", "Ru", "Ru", "Ru", "Ru", "Ru", "Ru", "Ru", "Ru", "Ru", "Ru", "Ru", "Ru", "Ru", "Ru", "Ru", "Ru", "Ru", "Ru", "Ru", "Ru", "Ru", "Ru", "Ru", "Ru", "Ru", "Ru", "Ru", "Ru", "Ru", "Ru", "Ru", "Ru", "Ru", "Ru", "Ru", "Ru", "Ru", "Ru", "Ru", "Ru", "Ru", "Ru", "Ru", "Ru", "Ru", "Ru", "Ru", "Ru", "Ru", "Ru", "Ru", "Ru", "Ru", "Ru", "Ru", "Ru", "Ru", "Ru", "Ru", "Ru", "Ru", "Ru", "Ru", "Ru", "Ru", "Ni", "Ru"], "cell": [[6.75925, 2.341473, 0.0], [1.35185, 7.024419, 0.0], [0.225308, 2.809767, 25.827049]], "positions": [[0.856488, 3.207507, 22.641405], [6.239734, 4.764292, 20.566467], [2.219862, 5.562594, 22.64824], [0.934685, 4.739286, 20.555167], [3.574155, 7.894325, 22.665311], [2.213589, 7.172082, 20.582894], [4.902338, 10.228845, 22.647298], [3.543323, 9.460037, 20.5021], [4.907286, 5.555327, 22.68801], [3.53843, 4.758129, 20.552758], [6.270273, 7.87095, 22.657666], [4.936413, 7.092079, 20.532675], [7.603766, 10.238895, 22.648002], [6.233028, 9.414082, 20.588258], [0.634661, 0.400425, 1.112318], [7.613317, 11.8015, 24.775779], [1.987325, 2.754954, 1.1029], [0.864391, 4.773078, 24.785291], [3.334118, 5.094901, 1.113394], [2.207239, 7.122168, 24.780584], [4.686312, 7.437903, 1.111639], [3.55641, 9.456786, 24.763532], [4.690597, 2.748857, 1.120446], [3.561313, 4.769409, 24.774372], [6.035265, 5.089033, 1.10413], [4.911419, 7.1144, 24.77422], [7.382629, 7.433638, 1.102849], [6.261473, 9.452785, 24.781657], [2.004044, 7.444232, 5.301779], [7.389371, 8.994701, 3.248247], [1.987991, 2.787322, 5.281273], [0.636499, 1.968339, 3.222791], [3.320429, 5.114565, 5.347696], [1.972311, 4.338824, 3.22866], [4.726697, 7.474589, 5.355687], [3.353231, 6.656486, 3.214898], [4.696551, 2.740339, 5.377244], [3.346451, 1.978885, 3.240205], [6.033119, 5.053694, 5.294216], [4.673616, 4.304875, 3.22165], [7.323719, 7.460399, 5.345949], [6.027413, 6.651433, 3.241406], [1.586798, 5.040949, 16.124158], [6.726366, 7.182739, 18.225197], [4.09968, 4.066921, 16.125119], [2.545396, 3.847035, 18.248843], [7.987628, 10.071831, 16.137943], [6.443811, 9.910387, 18.197056], [3.727215, 6.725197, 16.140657], [2.195375, 6.459579, 18.205724], [6.238428, 5.718321, 16.143818], [4.707416, 5.531595, 18.279259], [3.34014, 9.41161, 16.097942], [0.468744, 2.140579, 18.224543], [5.83943, 8.415816, 16.129197], [4.312307, 8.177973, 18.230702], [1.60579, 5.041894, 11.850677], [6.803704, 7.17115, 14.00977], [4.116492, 4.050825, 11.839882], [2.565867, 3.828006, 13.999795], [7.963904, 10.06776, 11.857968], [6.429398, 9.853247, 14.011497], [3.716723, 6.721371, 11.837364], [2.180365, 6.494755, 13.996075], [6.236773, 5.725263, 11.851833], [4.688678, 5.49917, 14.011068], [1.98424, 2.361275, 11.84414], [0.441234, 2.153371, 13.998165], [5.845602, 8.392365, 11.861439], [4.298373, 8.17056, 14.015359], [1.687948, 5.024337, 7.62638], [6.815668, 7.193703, 9.748763], [4.098337, 4.061985, 7.629126], [2.574299, 3.799552, 9.72271], [7.93201, 10.091941, 7.656833], [5.058478, 2.790326, 9.756332], [3.677031, 6.651141, 7.587473], [2.162823, 6.496192, 9.71234], [6.242371, 5.749751, 7.66155], [4.68755, 5.50032, 9.716925], [1.979821, 2.302206, 7.67451], [0.429772, 2.148145, 9.726085], [5.866799, 8.36828, 7.605629], [4.331137, 8.144885, 9.741117]]}}], "run_times": ["r²SCAN lattice constants in the DFT code (2 atoms): 54 s on 16 vCPUs (Intel Xeon).", "r²SCAN equation of state in the DFT code (2 atoms): 19 s on 16 vCPUs (AMD EPYC).", "vibrations with the learned potential PET-OMat (96 atoms): 56 s on 16 vCPUs (AMD EPYC).", "search for sites, and vibrations, with the learned potential PET-OMat, 4 runs (80 to 96 atoms): 72 to 247 s each on 16 vCPUs (AMD EPYC).", "r²SCAN relaxation, 14 runs (80 to 96 atoms): 39 to 1,785 s each on 16 vCPUs (AMD EPYC, Intel Xeon).", "search for the boundary's structure with the learned potential PET-OMat, 3 runs (80 to 88 atoms): 65 to 67 s each on 16 vCPUs (AMD EPYC)."]}